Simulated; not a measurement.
{"series": "Selective deposition: each inhibitor on methylated amorphous SiO₂ (a model of SiOCH), with 2.8 Si–CH₃ and 1.4 OH per nm²", "what_changes": "the inhibitor", "about": "These values are gathered from the members' own records, and the series may have further members that aren't given here. A pair of members is compared in the methods that have both. The methods disagree on it if two put it in opposite orders, each by more than any stated margin, and it's otherwise too close to tell if one is within that margin. Signs are counted likewise. A percentage is null where the mean size is within the margin. Agreement between methods doesn't show that they're right.", "quantities": [{"quantity": "the whole molecule's adsorption energy, in eV", "methods_and_checks": ["Plane-wave PAW DFT on slabs in the DFT code. Learned potentials proposed the structures, r²SCAN+rVV10 converged them, and any other method is a single point on those. Energies have no zero-point terms. The fastest of the searched reactions is taken for each member, by transition-state theory at 250 °C and 10 Pa, so its sort can change along the series. No rate can exceed the gas's collisions with a site. A star marks what is bound to the surface, and an amorphous face is one small patch, whose sites may not be typical. A product can fall back until its by-product leaves, or until a further step uses it up, which is assumed to take a second. An H atom that splits off an arriving molecule on a metal is assumed not to return. This method's transition states missed our check against measurements: r²SCAN+rVV10 put 18 of 19, mostly of small molecules on silicon and metals, lower against the gas than experiments do, and was off by 0.38 eV on average (76% of their mean size, or 3.7 decades in a rate at 250 °C), and rev-vdW-DF2 by 0.30 eV (59%). A second check judged r²SCAN+rVV10's mean errors by pass marks that we fixed beforehand. Its measurements are mostly of small molecules, and its desorptions mostly of weakly bound ones, near 200 K. The 55 free-energy barriers to desorption from metals were 22% off, mostly too high, which passes, but is no better than guessing one value for all (rev-vdW-DF2 was 30% off, mostly too low, and misses). Without Au and Ag r²SCAN+rVV10's error is 32%, which would miss. The 31 on bare oxides and graphite were 18% off, which passes (rev-vdW-DF2 was 29% off, and misses). The 20 prefactors of desorption were 1.5 decades off, mostly too high, which only just passes, but is no better than guessing one value for all. The 16 free-energy barriers to a first reaction on metals were 26% off, mostly too low, which misses (rev-vdW-DF2 was 26% off, mostly too low, and misses). The 14 free-energy barriers to a layer's decomposition on metals were 51% off, mostly too high, which misses, and is no better than guessing one value for all (rev-vdW-DF2 was 50% off, and misses). The worst was four times too high, in a perfect layer that left its fragments no free site, and 3 more layers gave no value. The 10 chances that a precursor reacts at a collision were 4.2 decades off, too high in 8, which misses, and is no better than guessing one value for all (rev-vdW-DF2 was 4.0 decades off, too high in 8, and misses). About half of those references are our estimates from the dose that saturates a face, whereas the calculation is for its best site. The 12 chances that H₂ or CH₄ reacts at a collision with a metal were 1.6 decades off, too high in 12, which passes (rev-vdW-DF2 was 1.0 decades off, too high in 10, and passes). The 43 full layers' densities were 27% off, which misses. On metals the outcome was right for 42 of 43 molecules that react on heating, and 18 of 27 that leave whole, which misses. Another 5 of its slowest cases hadn't ended. No rate was checked for a precursor of Mo, Ru or Hf, on a native oxide, or for any precursor on a layer. These are calculated steps on ideal slabs, and no forecast of whether or where a film grows, even where the methods agree. A rule that we built on such steps called 22 of 50 published cases of selective deposition rightly (44%), where always saying “no selectivity” gets 25."], "members": [{"member": "APTES [(3-aminopropyl)triethoxysilane]", "r²SCAN+rVV10": -1.44, "rev-vdW-DF2": -1.29, "optB88-vdW": -1.66, "HSE06-D3(BJ)": -1.56, "ωB97M-V": -1.49}, {"member": "AcOH [acetic acid]", "note": "The search for poses also met a reacted state (AcOH → C₂H₄O₂(CH₃)*, with what it took from the face in brackets) at about -1.0 eV in r²SCAN+rVV10, below the bound molecule and every product on the surface that is given. No path to it is given, so the molecule may be held more firmly than these values and rates suggest.", "r²SCAN+rVV10": -0.85, "rev-vdW-DF2": -0.79, "optB88-vdW": -0.95, "HSE06-D3(BJ)": -0.86, "ωB97M-V": -0.85}, {"member": "BuCCH [1-hexyne]", "r²SCAN+rVV10": -0.77, "rev-vdW-DF2": -0.73, "optB88-vdW": -0.98, "HSE06-D3(BJ)": -0.86, "ωB97M-V": -0.82}, {"member": "BuCHCH₂ [1-hexene]", "r²SCAN+rVV10": -0.67, "rev-vdW-DF2": -0.63, "optB88-vdW": -0.86, "HSE06-D3(BJ)": -0.76, "ωB97M-V": -0.7}, {"member": "BuCN [pentanenitrile]", "r²SCAN+rVV10": -0.9, "rev-vdW-DF2": -0.85, "optB88-vdW": -1.11, "HSE06-D3(BJ)": -1.0, "ωB97M-V": -0.95}, {"member": "BuNH₂ [butylamine]", "r²SCAN+rVV10": -1.05, "rev-vdW-DF2": -1.03, "optB88-vdW": -1.24, "HSE06-D3(BJ)": -1.12, "ωB97M-V": -1.04}, {"member": "BuPO₃H₂ [butylphosphonic acid]", "r²SCAN+rVV10": -1.29, "rev-vdW-DF2": -1.19, "optB88-vdW": -1.42, "HSE06-D3(BJ)": -1.35, "ωB97M-V": -1.29}, {"member": "BuSH [butanethiol]", "r²SCAN+rVV10": -0.76, "rev-vdW-DF2": -0.75, "optB88-vdW": -0.96, "HSE06-D3(BJ)": -0.87, "ωB97M-V": -0.77}, {"member": "CF₃COOH [trifluoroacetic acid]", "r²SCAN+rVV10": -0.83, "rev-vdW-DF2": -0.76, "optB88-vdW": -0.88, "HSE06-D3(BJ)": -0.8, "ωB97M-V": -0.79}, {"member": "CF₃C₂H₄SH [3,3,3-trifluoropropanethiol]", "r²SCAN+rVV10": -0.74, "rev-vdW-DF2": -0.65, "optB88-vdW": -0.91, "HSE06-D3(BJ)": -0.74, "ωB97M-V": -0.74}, {"member": "C₆H₆ [benzene]", "r²SCAN+rVV10": -0.58, "rev-vdW-DF2": -0.53, "optB88-vdW": -0.75, "HSE06-D3(BJ)": -0.7, "ωB97M-V": -0.65}, {"member": "EtI [iodoethane]", "r²SCAN+rVV10": -0.54, "rev-vdW-DF2": -0.53, "optB88-vdW": -0.73, "HSE06-D3(BJ)": -0.7, "ωB97M-V": -0.58}, {"member": "EtOH [ethanol]", "r²SCAN+rVV10": -0.77, "rev-vdW-DF2": -0.73, "optB88-vdW": -0.86, "HSE06-D3(BJ)": -0.78, "ωB97M-V": -0.77}, {"member": "EtSH [ethanethiol]", "r²SCAN+rVV10": -0.62, "rev-vdW-DF2": -0.61, "optB88-vdW": -0.78, "HSE06-D3(BJ)": -0.71, "ωB97M-V": -0.63}, {"member": "Et₂S [diethyl sulfide]", "r²SCAN+rVV10": -0.73, "rev-vdW-DF2": -0.71, "optB88-vdW": -0.94, "HSE06-D3(BJ)": -0.81, "ωB97M-V": -0.75}, {"member": "Et₂S₂ [diethyl disulfide]", "r²SCAN+rVV10": -0.75, "rev-vdW-DF2": -0.71, "optB88-vdW": -0.96, "HSE06-D3(BJ)": -0.88, "ωB97M-V": -0.8}, {"member": "FC₆H₄NH₂ [4-fluoroaniline]", "r²SCAN+rVV10": -0.94, "rev-vdW-DF2": -0.91, "optB88-vdW": -1.15, "HSE06-D3(BJ)": -1.05, "ωB97M-V": -0.99}, {"member": "HBpin [pinacolborane]", "r²SCAN+rVV10": -0.77, "rev-vdW-DF2": -0.71, "optB88-vdW": -0.96, "HSE06-D3(BJ)": -0.82, "ωB97M-V": -0.83}, {"member": "HCOOH [formic acid]", "r²SCAN+rVV10": -0.79, "rev-vdW-DF2": -0.73, "optB88-vdW": -0.85, "HSE06-D3(BJ)": -0.77, "ωB97M-V": -0.77}, {"member": "Hacac [acetylacetone (enol)]", "r²SCAN+rVV10": -0.84, "rev-vdW-DF2": -0.79, "optB88-vdW": -1.01, "HSE06-D3(BJ)": -0.89, "ωB97M-V": -0.87}, {"member": "HexSH [hexanethiol]", "r²SCAN+rVV10": -0.87, "rev-vdW-DF2": -0.82, "optB88-vdW": -1.12, "HSE06-D3(BJ)": -0.99, "ωB97M-V": -0.92}, {"member": "Hhfac [hexafluoroacetylacetone (enol)]", "r²SCAN+rVV10": -0.86, "rev-vdW-DF2": -0.74, "optB88-vdW": -1.03, "HSE06-D3(BJ)": -0.78, "ωB97M-V": -0.88}, {"member": "Hthd [2,2,6,6-tetramethyl-3,5-heptanedione (enol)]", "r²SCAN+rVV10": -1.08, "rev-vdW-DF2": -1.0, "optB88-vdW": -1.36, "HSE06-D3(BJ)": -1.16, "ωB97M-V": -1.15}, {"member": "IMe [1,3-dimethylimidazol-2-ylidene]", "r²SCAN+rVV10": -1.26, "rev-vdW-DF2": -1.23, "optB88-vdW": -1.44, "HSE06-D3(BJ)": -1.31, "ωB97M-V": -1.19}, {"member": "IiPr [1,3-diisopropylimidazol-2-ylidene]", "r²SCAN+rVV10": -0.94, "rev-vdW-DF2": -0.86, "optB88-vdW": -1.13, "HSE06-D3(BJ)": -1.01, "ωB97M-V": -0.96}, {"member": "MeSH [methanethiol]", "r²SCAN+rVV10": -0.55, "rev-vdW-DF2": -0.55, "optB88-vdW": -0.66, "HSE06-D3(BJ)": -0.63, "ωB97M-V": -0.54}, {"member": "MeSO₃H [methanesulfonic acid]", "r²SCAN+rVV10": -0.98, "rev-vdW-DF2": -0.91, "optB88-vdW": -1.1, "HSE06-D3(BJ)": -1.06, "ωB97M-V": -1.0}, {"member": "NMe₃ [trimethylamine]", "r²SCAN+rVV10": -0.8, "rev-vdW-DF2": -0.78, "optB88-vdW": -0.92, "HSE06-D3(BJ)": -0.83, "ωB97M-V": -0.76}, {"member": "OctPO₃H₂ [octylphosphonic acid]", "note": "Its cell is the wider one.", "r²SCAN+rVV10": -1.48, "rev-vdW-DF2": -1.38, "optB88-vdW": -1.74, "HSE06-D3(BJ)": -1.61, "ωB97M-V": -1.52}, {"member": "OctSH [1-octanethiol]", "note": "Its cell is the wider one.", "r²SCAN+rVV10": -0.89, "rev-vdW-DF2": -0.84, "optB88-vdW": -1.14, "HSE06-D3(BJ)": -1.01, "ωB97M-V": -0.92}, {"member": "PhCOOH [benzoic acid]", "r²SCAN+rVV10": -0.9, "rev-vdW-DF2": -0.81, "optB88-vdW": -1.05, "HSE06-D3(BJ)": -0.93, "ωB97M-V": -0.91}, {"member": "PhNMe₂ [N,N-dimethylaniline]", "r²SCAN+rVV10": -0.89, "rev-vdW-DF2": -0.84, "optB88-vdW": -1.11, "HSE06-D3(BJ)": -0.98, "ωB97M-V": -0.98}, {"member": "PhPO₃H₂ [phenylphosphonic acid]", "r²SCAN+rVV10": -1.43, "rev-vdW-DF2": -1.32, "optB88-vdW": -1.62, "HSE06-D3(BJ)": -1.55, "ωB97M-V": -1.46}, {"member": "PhSH [benzenethiol]", "r²SCAN+rVV10": -0.81, "rev-vdW-DF2": -0.78, "optB88-vdW": -1.03, "HSE06-D3(BJ)": -0.98, "ωB97M-V": -0.88}, {"member": "Si(nBu)(OH)₃ [butyltrihydroxysilane]", "r²SCAN+rVV10": -1.12, "rev-vdW-DF2": -1.06, "optB88-vdW": -1.37, "HSE06-D3(BJ)": -1.23, "ωB97M-V": -1.17}, {"member": "Si(nPr)(OMe)₃ [trimethoxy(propyl)silane]", "r²SCAN+rVV10": -1.0, "rev-vdW-DF2": -0.93, "optB88-vdW": -1.26, "HSE06-D3(BJ)": -1.11, "ωB97M-V": -1.05}, {"member": "Si(nPr)Cl₃ [trichloro(propyl)silane]", "r²SCAN+rVV10": -0.64, "rev-vdW-DF2": -0.63, "optB88-vdW": -0.89, "HSE06-D3(BJ)": -0.81, "ωB97M-V": -0.71}, {"member": "SiH₃(nBu) [butylsilane]", "r²SCAN+rVV10": -0.6, "rev-vdW-DF2": -0.56, "optB88-vdW": -0.83, "HSE06-D3(BJ)": -0.73, "ωB97M-V": -0.68}, {"member": "SiMe(NMe₂)₃ [tris(dimethylamino)(methyl)silane]", "r²SCAN+rVV10": -0.9, "rev-vdW-DF2": -0.83, "optB88-vdW": -1.08, "HSE06-D3(BJ)": -0.95, "ωB97M-V": -0.9}, {"member": "SiMe₂(C₂H₄CF₃)(NMe₂) [(dimethylamino)dimethyl(3,3,3-trifluoropropyl)silane]", "r²SCAN+rVV10": -0.93, "rev-vdW-DF2": -0.88, "optB88-vdW": -1.15, "HSE06-D3(BJ)": -0.96, "ωB97M-V": -0.91}, {"member": "SiMe₂(NMe₂)₂ [bis(dimethylamino)dimethylsilane]", "r²SCAN+rVV10": -0.92, "rev-vdW-DF2": -0.86, "optB88-vdW": -1.1, "HSE06-D3(BJ)": -0.95, "ωB97M-V": -0.9}, {"member": "SiMe₂(nBu)(NMe₂) [butyl(dimethylamino)dimethylsilane]", "r²SCAN+rVV10": -1.05, "rev-vdW-DF2": -1.02, "optB88-vdW": -1.32, "HSE06-D3(BJ)": -1.14, "ωB97M-V": -1.05}, {"member": "SiMe₂(nOct)(NMe₂) [(dimethylamino)dimethyl(octyl)silane]", "note": "Its cell is the wider one.", "r²SCAN+rVV10": -1.12, "rev-vdW-DF2": -1.01, "optB88-vdW": -1.41, "HSE06-D3(BJ)": -1.21, "ωB97M-V": -1.16}, {"member": "SiMe₂(tBu)(NMe₂) [(tert-butyl)(dimethylamino)dimethylsilane]", "r²SCAN+rVV10": -0.86, "rev-vdW-DF2": -0.81, "optB88-vdW": -1.06, "HSE06-D3(BJ)": -0.92, "ωB97M-V": -0.85}, {"member": "SiMe₂Cl₂ [dichlorodimethylsilane]", "r²SCAN+rVV10": -0.59, "rev-vdW-DF2": -0.57, "optB88-vdW": -0.77, "HSE06-D3(BJ)": -0.71, "ωB97M-V": -0.64}, {"member": "SiMe₃(NEt₂) [(diethylamino)trimethylsilane]", "r²SCAN+rVV10": -0.89, "rev-vdW-DF2": -0.82, "optB88-vdW": -1.06, "HSE06-D3(BJ)": -0.93, "ωB97M-V": -0.88}, {"member": "SiMe₃(NHSiMe₃) [hexamethyldisilazane]", "r²SCAN+rVV10": -0.98, "rev-vdW-DF2": -0.95, "optB88-vdW": -1.25, "HSE06-D3(BJ)": -1.14, "ωB97M-V": -1.0}, {"member": "SiMe₃(NMe₂) [(dimethylamino)trimethylsilane]", "r²SCAN+rVV10": -0.84, "rev-vdW-DF2": -0.79, "optB88-vdW": -0.98, "HSE06-D3(BJ)": -0.88, "ωB97M-V": -0.82}, {"member": "SiMe₃(OMe) [methoxytrimethylsilane]", "r²SCAN+rVV10": -0.88, "rev-vdW-DF2": -0.85, "optB88-vdW": -1.08, "HSE06-D3(BJ)": -0.97, "ωB97M-V": -0.91}, {"member": "SiMe₃Cl [chlorotrimethylsilane]", "r²SCAN+rVV10": -0.61, "rev-vdW-DF2": -0.58, "optB88-vdW": -0.79, "HSE06-D3(BJ)": -0.73, "ωB97M-V": -0.64}, {"member": "SiPh(OMe)₃ [trimethoxy(phenyl)silane]", "r²SCAN+rVV10": -1.13, "rev-vdW-DF2": -1.05, "optB88-vdW": -1.43, "HSE06-D3(BJ)": -1.29, "ωB97M-V": -1.22}, {"member": "acetone", "r²SCAN+rVV10": -0.83, "rev-vdW-DF2": -0.79, "optB88-vdW": -0.98, "HSE06-D3(BJ)": -0.86, "ωB97M-V": -0.84}, {"member": "aniline", "r²SCAN+rVV10": -0.93, "rev-vdW-DF2": -0.91, "optB88-vdW": -1.13, "HSE06-D3(BJ)": -1.05, "ωB97M-V": -0.98}, {"member": "benzaldehyde", "note": "The search for poses also met a reacted state (benzaldehyde → C₇H₆O(CH₃)*, with what it took from the face in brackets) at about -1.9 eV in r²SCAN+rVV10, below the bound molecule and every product on the surface that is given. No path to it is given, so the molecule may be held more firmly than these values and rates suggest.", "r²SCAN+rVV10": -0.85, "rev-vdW-DF2": -0.78, "optB88-vdW": -1.01, "HSE06-D3(BJ)": -0.92, "ωB97M-V": -0.89}, {"member": "benzotriazole", "r²SCAN+rVV10": -0.94, "rev-vdW-DF2": -0.9, "optB88-vdW": -1.05, "HSE06-D3(BJ)": -1.02, "ωB97M-V": -0.94}, {"member": "butanal", "r²SCAN+rVV10": -0.84, "rev-vdW-DF2": -0.8, "optB88-vdW": -1.0, "HSE06-D3(BJ)": -0.9, "ωB97M-V": -0.87}, {"member": "ethanedithiol [1,2-ethanedithiol]", "r²SCAN+rVV10": -0.8, "rev-vdW-DF2": -0.78, "optB88-vdW": -0.99, "HSE06-D3(BJ)": -0.95, "ωB97M-V": -0.82}, {"member": "hexyne [3-hexyne]", "r²SCAN+rVV10": -0.76, "rev-vdW-DF2": -0.73, "optB88-vdW": -0.94, "HSE06-D3(BJ)": -0.85, "ωB97M-V": -0.79}, {"member": "iPrOH [isopropanol]", "r²SCAN+rVV10": -0.84, "rev-vdW-DF2": -0.79, "optB88-vdW": -0.96, "HSE06-D3(BJ)": -0.85, "ωB97M-V": -0.85}, {"member": "imidazole", "r²SCAN+rVV10": -1.08, "rev-vdW-DF2": -1.04, "optB88-vdW": -1.2, "HSE06-D3(BJ)": -1.13, "ωB97M-V": -1.06}, {"member": "nPrCOOH [butanoic acid]", "r²SCAN+rVV10": -0.97, "rev-vdW-DF2": -0.91, "optB88-vdW": -1.12, "HSE06-D3(BJ)": -1.0, "ωB97M-V": -0.97}, {"member": "phenol", "r²SCAN+rVV10": -0.84, "rev-vdW-DF2": -0.8, "optB88-vdW": -1.02, "HSE06-D3(BJ)": -0.93, "ωB97M-V": -0.89}, {"member": "pyridine", "r²SCAN+rVV10": -0.84, "rev-vdW-DF2": -0.81, "optB88-vdW": -0.98, "HSE06-D3(BJ)": -0.92, "ωB97M-V": -0.82}, {"member": "pyrrole", "r²SCAN+rVV10": -0.69, "rev-vdW-DF2": -0.64, "optB88-vdW": -0.81, "HSE06-D3(BJ)": -0.75, "ωB97M-V": -0.71}, {"member": "tBuCOOH [pivalic acid]", "r²SCAN+rVV10": -0.9, "rev-vdW-DF2": -0.82, "optB88-vdW": -1.05, "HSE06-D3(BJ)": -0.92, "ωB97M-V": -0.92}, {"member": "thiophene", "r²SCAN+rVV10": -0.56, "rev-vdW-DF2": -0.51, "optB88-vdW": -0.72, "HSE06-D3(BJ)": -0.68, "ωB97M-V": -0.62}, {"member": "toluidine [p-toluidine]", "r²SCAN+rVV10": -1.03, "rev-vdW-DF2": -1.0, "optB88-vdW": -1.27, "HSE06-D3(BJ)": -1.15, "ωB97M-V": -1.1}, {"member": "triazole [1,2,4-triazole]", "r²SCAN+rVV10": -0.99, "rev-vdW-DF2": -0.95, "optB88-vdW": -1.11, "HSE06-D3(BJ)": -1.04, "ωB97M-V": -0.99}], "agreement": {"margin": 0.03, "all methods": {"on_each_member's_sign": {"agree": 68, "disagree": 0}, "on_each_pair's_order": {"agree": 1718, "disagree": 71, "too_close_to_tell": 489}}, "rev-vdW-DF2 against r²SCAN+rVV10": {"on_each_member's_sign": {"agree": 68, "disagree": 0}, "on_each_pair's_order": {"agree": 1905, "disagree": 3, "too_close_to_tell": 370}, "mean_difference": 0.051, "mean_absolute_difference_as_percent_of_the_mean_size": 5.8, "mean_absolute_difference_in_changes_between_members_as_percent_of_their_mean_size": 14.5}, "optB88-vdW against r²SCAN+rVV10": {"on_each_member's_sign": {"agree": 68, "disagree": 0}, "on_each_pair's_order": {"agree": 1872, "disagree": 28, "too_close_to_tell": 378}, "mean_difference": -0.183, "mean_absolute_difference_as_percent_of_the_mean_size": 20.7, "mean_absolute_difference_in_changes_between_members_as_percent_of_their_mean_size": 27.8}, "HSE06-D3(BJ) against r²SCAN+rVV10": {"on_each_member's_sign": {"agree": 68, "disagree": 0}, "on_each_pair's_order": {"agree": 1847, "disagree": 33, "too_close_to_tell": 398}, "mean_difference": -0.0782, "mean_absolute_difference_as_percent_of_the_mean_size": 9.3, "mean_absolute_difference_in_changes_between_members_as_percent_of_their_mean_size": 25.6}, "ωB97M-V against r²SCAN+rVV10": {"on_each_member's_sign": {"agree": 68, "disagree": 0}, "on_each_pair's_order": {"agree": 1900, "disagree": 5, "too_close_to_tell": 373}, "mean_difference": -0.0232, "mean_absolute_difference_as_percent_of_the_mean_size": 3.7, "mean_absolute_difference_in_changes_between_members_as_percent_of_their_mean_size": 17.2}}}, {"quantity": "the energy of the fastest reaction's top, from the reactants, in eV", "methods_and_checks": ["Plane-wave PAW DFT on slabs in the DFT code. Learned potentials proposed the structures, r²SCAN+rVV10 converged them, and any other method is a single point on those. Energies have no zero-point terms. The fastest of the searched reactions is taken for each member, by transition-state theory at 250 °C and 10 Pa, so its sort can change along the series. No rate can exceed the gas's collisions with a site. A star marks what is bound to the surface, and an amorphous face is one small patch, whose sites may not be typical. A product can fall back until its by-product leaves, or until a further step uses it up, which is assumed to take a second. An H atom that splits off an arriving molecule on a metal is assumed not to return. This method's transition states missed our check against measurements: r²SCAN+rVV10 put 18 of 19, mostly of small molecules on silicon and metals, lower against the gas than experiments do, and was off by 0.38 eV on average (76% of their mean size, or 3.7 decades in a rate at 250 °C), and rev-vdW-DF2 by 0.30 eV (59%). A second check judged r²SCAN+rVV10's mean errors by pass marks that we fixed beforehand. Its measurements are mostly of small molecules, and its desorptions mostly of weakly bound ones, near 200 K. The 55 free-energy barriers to desorption from metals were 22% off, mostly too high, which passes, but is no better than guessing one value for all (rev-vdW-DF2 was 30% off, mostly too low, and misses). Without Au and Ag r²SCAN+rVV10's error is 32%, which would miss. The 31 on bare oxides and graphite were 18% off, which passes (rev-vdW-DF2 was 29% off, and misses). The 20 prefactors of desorption were 1.5 decades off, mostly too high, which only just passes, but is no better than guessing one value for all. The 16 free-energy barriers to a first reaction on metals were 26% off, mostly too low, which misses (rev-vdW-DF2 was 26% off, mostly too low, and misses). The 14 free-energy barriers to a layer's decomposition on metals were 51% off, mostly too high, which misses, and is no better than guessing one value for all (rev-vdW-DF2 was 50% off, and misses). The worst was four times too high, in a perfect layer that left its fragments no free site, and 3 more layers gave no value. The 10 chances that a precursor reacts at a collision were 4.2 decades off, too high in 8, which misses, and is no better than guessing one value for all (rev-vdW-DF2 was 4.0 decades off, too high in 8, and misses). About half of those references are our estimates from the dose that saturates a face, whereas the calculation is for its best site. The 12 chances that H₂ or CH₄ reacts at a collision with a metal were 1.6 decades off, too high in 12, which passes (rev-vdW-DF2 was 1.0 decades off, too high in 10, and passes). The 43 full layers' densities were 27% off, which misses. On metals the outcome was right for 42 of 43 molecules that react on heating, and 18 of 27 that leave whole, which misses. Another 5 of its slowest cases hadn't ended. No rate was checked for a precursor of Mo, Ru or Hf, on a native oxide, or for any precursor on a layer. These are calculated steps on ideal slabs, and no forecast of whether or where a film grows, even where the methods agree. A rule that we built on such steps called 22 of 50 published cases of selective deposition rightly (44%), where always saying “no selectivity” gets 25."], "members": [{"member": "APTES [(3-aminopropyl)triethoxysilane]", "note": "O–H* + APTES → O–Si(OEt)₂(C₃H₈N)* + EtOH.", "r²SCAN+rVV10": -0.24, "rev-vdW-DF2": -0.16, "optB88-vdW": -0.48, "HSE06-D3(BJ)": -0.23, "ωB97M-V": -0.25}, {"member": "AcOH [acetic acid]", "note": "OH* + AcOH → OAc* + H₂O. The search for poses also met a reacted state (AcOH → C₂H₄O₂(CH₃)*, with what it took from the face in brackets) at about -1.0 eV in r²SCAN+rVV10, below the bound molecule and every product on the surface that is given. No path to it is given, so the molecule may be held more firmly than these values and rates suggest.", "r²SCAN+rVV10": -0.02, "rev-vdW-DF2": 0.05, "optB88-vdW": -0.04, "HSE06-D3(BJ)": 0.05, "ωB97M-V": 0.1}, {"member": "BuCCH [1-hexyne]", "note": "O–H* + BuCCH → O–(BuCCH·H)*.", "r²SCAN+rVV10": 1.26, "rev-vdW-DF2": 1.17, "optB88-vdW": 0.95, "HSE06-D3(BJ)": 1.32, "ωB97M-V": 1.46}, {"member": "BuCHCH₂ [1-hexene]", "note": "O–H* + BuCHCH₂ → O–(BuCHCH₂·H)*.", "r²SCAN+rVV10": 1.18, "rev-vdW-DF2": 1.12, "optB88-vdW": 0.89, "HSE06-D3(BJ)": 1.24, "ωB97M-V": 1.33}, {"member": "BuCN [pentanenitrile]", "note": "O–H* + BuCN → O–(BuCN·H)*.", "r²SCAN+rVV10": 1.23, "rev-vdW-DF2": 1.14, "optB88-vdW": 0.94, "HSE06-D3(BJ)": 1.3, "ωB97M-V": 1.4}, {"member": "BuNH₂ [butylamine]", "note": "OH* + BuNH₂ → C₄H₁₀N* + H₂O.", "r²SCAN+rVV10": 0.49, "rev-vdW-DF2": 0.49, "optB88-vdW": 0.32, "HSE06-D3(BJ)": 0.49, "ωB97M-V": 0.54}, {"member": "BuPO₃H₂ [butylphosphonic acid]", "note": "OH* + BuPO₃H₂ → O₂P(OH)Bu* + H₂O.", "r²SCAN+rVV10": -0.51, "rev-vdW-DF2": -0.39, "optB88-vdW": -0.57, "HSE06-D3(BJ)": -0.5, "ωB97M-V": -0.51}, {"member": "BuSH [butanethiol]", "note": "OH* + BuSH → SBu* + H₂O. Another reaction is quicker, but mostly turns back (BuSH → SBu* + H*, by S–H scission, opening one of the face's Si–O bonds).", "r²SCAN+rVV10": 0.92, "rev-vdW-DF2": 0.91, "optB88-vdW": 0.81, "HSE06-D3(BJ)": 0.89, "ωB97M-V": 1.05}, {"member": "CF₃COOH [trifluoroacetic acid]", "note": "OH* + CF₃COOH → O₂CCF₃* + H₂O.", "r²SCAN+rVV10": 0.18, "rev-vdW-DF2": 0.28, "optB88-vdW": 0.15, "HSE06-D3(BJ)": 0.29, "ωB97M-V": 0.18}, {"member": "CF₃C₂H₄SH [3,3,3-trifluoropropanethiol]", "note": "OH* + CF₃C₂H₄SH → C₃H₄F₃S* + H₂O. Another reaction is quicker, but mostly turns back (CF₃C₂H₄SH → C₃H₄F₃S* + H*, by S–H scission, opening one of the face's Si–O bonds).", "r²SCAN+rVV10": 0.93, "rev-vdW-DF2": 0.94, "optB88-vdW": 0.85, "HSE06-D3(BJ)": 0.94, "ωB97M-V": 1.07}, {"member": "EtI [iodoethane]", "note": "O–H* + EtI → O–C₂H₅* + HI.", "r²SCAN+rVV10": 1.55, "rev-vdW-DF2": 1.48, "optB88-vdW": 1.33, "HSE06-D3(BJ)": 1.65}, {"member": "EtOH [ethanol]", "note": "OH* + EtOH → OEt* + H₂O. Another reaction is quicker, but mostly turns back (EtOH → OEt* + H*, by O–H scission, opening one of the face's Si–O bonds).", "r²SCAN+rVV10": 0.47, "rev-vdW-DF2": 0.49, "optB88-vdW": 0.41, "HSE06-D3(BJ)": 0.55, "ωB97M-V": 0.55}, {"member": "EtSH [ethanethiol]", "note": "OH* + EtSH → SEt* + H₂O. Another reaction is quicker, but mostly turns back (EtSH → SEt* + H*, by S–H scission, opening one of the face's Si–O bonds).", "r²SCAN+rVV10": 1.02, "rev-vdW-DF2": 0.99, "optB88-vdW": 0.95, "HSE06-D3(BJ)": 0.99, "ωB97M-V": 1.16}, {"member": "FC₆H₄NH₂ [4-fluoroaniline]", "note": "FC₆H₄NH₂ → C₆H₅FN* + H*, by N–H scission, opening one of the face's Si–O bonds.", "r²SCAN+rVV10": 0.55, "rev-vdW-DF2": 0.62, "optB88-vdW": 0.45, "HSE06-D3(BJ)": 0.4, "ωB97M-V": 0.5}, {"member": "HBpin [pinacolborane]", "note": "O–H* + HBpin → O–B(pin)* + H₂.", "r²SCAN+rVV10": 0.92, "rev-vdW-DF2": 0.97, "optB88-vdW": 0.84, "HSE06-D3(BJ)": 0.93, "ωB97M-V": 1.04}, {"member": "HCOOH [formic acid]", "note": "OH* + HCOOH → O₂CH* + H₂O. One of its bonds parts where no saddle was located, so its saddle is that of another stage.", "r²SCAN+rVV10": 0.15, "rev-vdW-DF2": 0.24, "optB88-vdW": 0.18, "HSE06-D3(BJ)": 0.26, "ωB97M-V": 0.28}, {"member": "Hacac [acetylacetone (enol)]", "note": "OH* + Hacac → acac* + H₂O. Its top is the highest structure on the lowest way through all that DFT's search calculated, and may be no true saddle.", "r²SCAN+rVV10": 0.29, "rev-vdW-DF2": 0.45, "optB88-vdW": 0.18, "HSE06-D3(BJ)": 0.33, "ωB97M-V": 0.2}, {"member": "HexSH [hexanethiol]", "note": "OH* + HexSH → C₆H₁₃S* + H₂O.", "r²SCAN+rVV10": 0.83, "rev-vdW-DF2": 0.82, "optB88-vdW": 0.67, "HSE06-D3(BJ)": 0.76, "ωB97M-V": 0.94}, {"member": "Hhfac [hexafluoroacetylacetone (enol)]", "note": "OH* + Hhfac → hfac* + H₂O.", "r²SCAN+rVV10": 0.25, "rev-vdW-DF2": 0.44, "optB88-vdW": 0.13, "HSE06-D3(BJ)": 0.41, "ωB97M-V": 0.17}, {"member": "Hthd [2,2,6,6-tetramethyl-3,5-heptanedione (enol)]", "note": "OH* + Hthd → thd* + H₂O. Its saddle is that of one stage of the reaction, and wasn't joined to the reactants and the product, so a higher one may lie on the way. Another reaction is quicker, but mostly turns back (Hthd → thd* + H*, by O–H scission, opening one of the face's Si–O bonds).", "r²SCAN+rVV10": 0.77, "rev-vdW-DF2": 0.93, "optB88-vdW": 0.61, "HSE06-D3(BJ)": 0.86, "ωB97M-V": 0.64}, {"member": "IMe [1,3-dimethylimidazol-2-ylidene]", "note": "O–H* + IMe → O* and (IMe·H)*.", "r²SCAN+rVV10": -1.25, "rev-vdW-DF2": -1.25, "optB88-vdW": -1.44, "HSE06-D3(BJ)": -1.3, "ωB97M-V": -1.15}, {"member": "IiPr [1,3-diisopropylimidazol-2-ylidene]", "note": "O–H* + IiPr → O* and (IiPr·H)*. A path with no barrier was found."}, {"member": "MeSH [methanethiol]", "note": "OH* + MeSH → SMe* + H₂O. Another reaction is quicker, but mostly turns back (MeSH → SMe* + H*, by S–H scission, opening one of the face's Si–O bonds).", "r²SCAN+rVV10": 1.05, "rev-vdW-DF2": 1.02, "optB88-vdW": 1.0, "HSE06-D3(BJ)": 1.03, "ωB97M-V": 1.21}, {"member": "MeSO₃H [methanesulfonic acid]", "note": "OH* + MeSO₃H → O₃SMe* + H₂O. Another proposed path, which might be lower, came to nothing in DFT. A stretch of its way has no located saddle, and a higher one may lie there. One of its bonds parts where no saddle was located, so its saddle is that of another stage.", "r²SCAN+rVV10": -0.06, "rev-vdW-DF2": 0.05, "optB88-vdW": -0.11, "HSE06-D3(BJ)": -0.03, "ωB97M-V": -0.09}, {"member": "OctPO₃H₂ [octylphosphonic acid]", "note": "OH* + OctPO₃H₂ → C₈H₁₈O₃P* + H₂O. In r²SCAN+rVV10 its products lie 0.23 eV above that top, which can matter more to its rate. Its cell is the wider one.", "r²SCAN+rVV10": -0.72, "rev-vdW-DF2": -0.59, "optB88-vdW": -0.89, "HSE06-D3(BJ)": -0.75, "ωB97M-V": -0.77}, {"member": "OctSH [1-octanethiol]", "note": "OH* + OctSH → C₈H₁₇S* + H₂O. Another reaction is quicker, but mostly turns back (OctSH → C₈H₁₇S* + H*, by S–H scission, opening one of the face's Si–O bonds). Its cell is the wider one.", "r²SCAN+rVV10": 0.68, "rev-vdW-DF2": 0.68, "optB88-vdW": 0.4, "HSE06-D3(BJ)": 0.58, "ωB97M-V": 0.75}, {"member": "PhCOOH [benzoic acid]", "note": "OH* + PhCOOH → C₇H₅O₂* + H₂O.", "r²SCAN+rVV10": 0.13, "rev-vdW-DF2": 0.22, "optB88-vdW": 0.03, "HSE06-D3(BJ)": 0.17, "ωB97M-V": 0.1}, {"member": "PhPO₃H₂ [phenylphosphonic acid]", "note": "OH* + PhPO₃H₂ → C₆H₆O₃P* + H₂O.", "r²SCAN+rVV10": -0.48, "rev-vdW-DF2": -0.36, "optB88-vdW": -0.52, "HSE06-D3(BJ)": -0.48, "ωB97M-V": -0.48}, {"member": "PhSH [benzenethiol]", "note": "OH* + PhSH → SPh* + H₂O.", "r²SCAN+rVV10": 1.0, "rev-vdW-DF2": 0.97, "optB88-vdW": 0.9, "HSE06-D3(BJ)": 0.92, "ωB97M-V": 1.09}, {"member": "Si(nBu)(OH)₃ [butyltrihydroxysilane]", "note": "Si(nBu)(OH)₃ → C₄H₁₁O₃Si* + H*, by O–H scission, opening one of the face's Si–O bonds.", "r²SCAN+rVV10": -0.26, "rev-vdW-DF2": -0.07, "optB88-vdW": -0.35, "HSE06-D3(BJ)": -0.36, "ωB97M-V": -0.21}, {"member": "Si(nPr)(OMe)₃ [trimethoxy(propyl)silane]", "note": "O–H* + Si(nPr)(OMe)₃ → O–Si(nPr)(OMe)₂* + MeOH. One of its bonds parts where no saddle was located, so its saddle is that of another stage.", "r²SCAN+rVV10": 0.19, "rev-vdW-DF2": 0.24, "optB88-vdW": -0.05, "HSE06-D3(BJ)": 0.17, "ωB97M-V": 0.14}, {"member": "Si(nPr)Cl₃ [trichloro(propyl)silane]", "note": "O–H* + Si(nPr)Cl₃ → O–Si(nPr)Cl₂* + HCl.", "r²SCAN+rVV10": 0.43, "rev-vdW-DF2": 0.45, "optB88-vdW": 0.27, "HSE06-D3(BJ)": 0.33, "ωB97M-V": 0.39}, {"member": "SiH₃(nBu) [butylsilane]", "note": "O–H* + SiH₃(nBu) → O–SiH₂(nBu)* + H₂.", "r²SCAN+rVV10": 0.98, "rev-vdW-DF2": 1.02, "optB88-vdW": 0.81, "HSE06-D3(BJ)": 0.92, "ωB97M-V": 1.04}, {"member": "SiMe(NMe₂)₃ [tris(dimethylamino)(methyl)silane]", "note": "O–H* + SiMe(NMe₂)₃ → O–SiMe(NMe₂)₂* + HNMe₂.", "r²SCAN+rVV10": -0.3, "rev-vdW-DF2": -0.27, "optB88-vdW": -0.55, "HSE06-D3(BJ)": -0.3, "ωB97M-V": -0.36}, {"member": "SiMe₂(C₂H₄CF₃)(NMe₂) [(dimethylamino)dimethyl(3,3,3-trifluoropropyl)silane]", "note": "O–H* + SiMe₂(C₂H₄CF₃)(NMe₂) → O–SiMe₂(C₂H₄CF₃)* + HNMe₂.", "r²SCAN+rVV10": -0.42, "rev-vdW-DF2": -0.38, "optB88-vdW": -0.72, "HSE06-D3(BJ)": -0.39, "ωB97M-V": -0.46}, {"member": "SiMe₂(NMe₂)₂ [bis(dimethylamino)dimethylsilane]", "note": "O–H* + SiMe₂(NMe₂)₂ → O–SiMe₂(NMe₂)* + HNMe₂.", "r²SCAN+rVV10": -0.36, "rev-vdW-DF2": -0.31, "optB88-vdW": -0.58, "HSE06-D3(BJ)": -0.35, "ωB97M-V": -0.42}, {"member": "SiMe₂(nBu)(NMe₂) [butyl(dimethylamino)dimethylsilane]", "note": "O–H* + SiMe₂(nBu)(NMe₂) → O–SiMe₂(nBu)* + HNMe₂.", "r²SCAN+rVV10": -0.46, "rev-vdW-DF2": -0.45, "optB88-vdW": -0.8, "HSE06-D3(BJ)": -0.53, "ωB97M-V": -0.56}, {"member": "SiMe₂(nOct)(NMe₂) [(dimethylamino)dimethyl(octyl)silane]", "note": "O–H* + SiMe₂(nOct)(NMe₂) → O–SiMe₂(nOct)* + HNMe₂. Its cell is the wider one.", "r²SCAN+rVV10": -0.48, "rev-vdW-DF2": -0.4, "optB88-vdW": -0.82, "HSE06-D3(BJ)": -0.5, "ωB97M-V": -0.6}, {"member": "SiMe₂(tBu)(NMe₂) [(tert-butyl)(dimethylamino)dimethylsilane]", "note": "O–H* + SiMe₂(tBu)(NMe₂) → O–SiMe₂(tBu)* + HNMe₂.", "r²SCAN+rVV10": -0.27, "rev-vdW-DF2": -0.23, "optB88-vdW": -0.52, "HSE06-D3(BJ)": -0.26, "ωB97M-V": -0.35}, {"member": "SiMe₂Cl₂ [dichlorodimethylsilane]", "note": "O–H* + SiMe₂Cl₂ → O–SiMe₂Cl* + HCl.", "r²SCAN+rVV10": 0.52, "rev-vdW-DF2": 0.54, "optB88-vdW": 0.37, "HSE06-D3(BJ)": 0.44, "ωB97M-V": 0.48}, {"member": "SiMe₃(NEt₂) [(diethylamino)trimethylsilane]", "note": "O–H* + SiMe₃(NEt₂) → O–SiMe₃* + HNEt₂.", "r²SCAN+rVV10": -0.38, "rev-vdW-DF2": -0.36, "optB88-vdW": -0.65, "HSE06-D3(BJ)": -0.41, "ωB97M-V": -0.46}, {"member": "SiMe₃(NHSiMe₃) [hexamethyldisilazane]", "note": "O–H* + SiMe₃(NHSiMe₃) → O–SiMe₃* + SiMe₃(NH₂).", "r²SCAN+rVV10": -0.16, "rev-vdW-DF2": -0.2, "optB88-vdW": -0.51, "HSE06-D3(BJ)": -0.29, "ωB97M-V": -0.22}, {"member": "SiMe₃(NMe₂) [(dimethylamino)trimethylsilane]", "note": "O–H* + SiMe₃(NMe₂) → O–SiMe₃* + HNMe₂.", "r²SCAN+rVV10": -0.28, "rev-vdW-DF2": -0.27, "optB88-vdW": -0.49, "HSE06-D3(BJ)": -0.3, "ωB97M-V": -0.32}, {"member": "SiMe₃(OMe) [methoxytrimethylsilane]", "note": "O–H* + SiMe₃(OMe) → O–SiMe₃* + MeOH.", "r²SCAN+rVV10": 0.53, "rev-vdW-DF2": 0.52, "optB88-vdW": 0.33, "HSE06-D3(BJ)": 0.5, "ωB97M-V": 0.51}, {"member": "SiMe₃Cl [chlorotrimethylsilane]", "note": "O–H* + SiMe₃Cl → O–SiMe₃* + HCl.", "r²SCAN+rVV10": 0.77, "rev-vdW-DF2": 0.75, "optB88-vdW": 0.58, "HSE06-D3(BJ)": 0.7, "ωB97M-V": 0.77}, {"member": "SiPh(OMe)₃ [trimethoxy(phenyl)silane]", "note": "O–H* + SiPh(OMe)₃ → O–SiPh(OMe)₂* + MeOH.", "r²SCAN+rVV10": 0.16, "rev-vdW-DF2": 0.24, "optB88-vdW": -0.05, "HSE06-D3(BJ)": 0.17, "ωB97M-V": 0.15}, {"member": "acetone", "note": "O–H* + acetone → O–(acetone·H)*.", "r²SCAN+rVV10": 0.99, "rev-vdW-DF2": 0.96, "optB88-vdW": 0.83, "HSE06-D3(BJ)": 1.08, "ωB97M-V": 1.12}, {"member": "aniline", "note": "aniline → NHPh* + H*, by N–H scission, opening one of the face's Si–O bonds.", "r²SCAN+rVV10": 0.58, "rev-vdW-DF2": 0.65, "optB88-vdW": 0.48, "HSE06-D3(BJ)": 0.43, "ωB97M-V": 0.53}, {"member": "benzaldehyde", "note": "O–H* + benzaldehyde → O–(benzaldehyde·H)*. The search for poses also met a reacted state (benzaldehyde → C₇H₆O(CH₃)*, with what it took from the face in brackets) at about -1.9 eV in r²SCAN+rVV10, below the bound molecule and every product on the surface that is given. No path to it is given, so the molecule may be held more firmly than these values and rates suggest.", "r²SCAN+rVV10": 0.72, "rev-vdW-DF2": 0.67, "optB88-vdW": 0.46, "HSE06-D3(BJ)": 0.74, "ωB97M-V": 0.85}, {"member": "benzotriazole", "note": "OH* + benzotriazole → C₆H₄N₃* + H₂O.", "r²SCAN+rVV10": 0.43, "rev-vdW-DF2": 0.5, "optB88-vdW": 0.41, "HSE06-D3(BJ)": 0.48, "ωB97M-V": 0.56}, {"member": "butanal", "note": "O–H* + butanal → O–(butanal·H)*.", "r²SCAN+rVV10": 0.85, "rev-vdW-DF2": 0.79, "optB88-vdW": 0.6, "HSE06-D3(BJ)": 0.91, "ωB97M-V": 0.96}, {"member": "ethanedithiol [1,2-ethanedithiol]", "note": "OH* + ethanedithiol → C₂H₅S₂* + H₂O. Another proposed path, which might be lower, came to nothing in DFT. Another reaction is quicker, but mostly turns back (ethanedithiol → C₂H₅S₂* + H*, by S–H scission, opening one of the face's Si–O bonds).", "r²SCAN+rVV10": 0.95, "rev-vdW-DF2": 0.93, "optB88-vdW": 0.85, "HSE06-D3(BJ)": 0.88, "ωB97M-V": 1.08}, {"member": "hexyne [3-hexyne]", "note": "O–H* + hexyne → O–(hexyne·H)*.", "r²SCAN+rVV10": 1.25, "rev-vdW-DF2": 1.18, "optB88-vdW": 0.96, "HSE06-D3(BJ)": 1.32, "ωB97M-V": 1.4}, {"member": "iPrOH [isopropanol]", "note": "OH* + iPrOH → OiPr* + H₂O.", "r²SCAN+rVV10": 0.49, "rev-vdW-DF2": 0.54, "optB88-vdW": 0.39, "HSE06-D3(BJ)": 0.58, "ωB97M-V": 0.55}, {"member": "imidazole", "note": "OH* + imidazole → N₂C₃H₃* + H₂O.", "r²SCAN+rVV10": 1.32, "rev-vdW-DF2": 1.32, "optB88-vdW": 1.25, "HSE06-D3(BJ)": 1.34, "ωB97M-V": 1.38}, {"member": "nPrCOOH [butanoic acid]", "note": "OH* + nPrCOOH → C₄H₇O₂* + H₂O.", "r²SCAN+rVV10": -0.15, "rev-vdW-DF2": -0.08, "optB88-vdW": -0.26, "HSE06-D3(BJ)": -0.13, "ωB97M-V": -0.07}, {"member": "phenol", "note": "phenol → OPh* + H*, by O–H scission, opening one of the face's Si–O bonds.", "r²SCAN+rVV10": 0.34, "rev-vdW-DF2": 0.42, "optB88-vdW": 0.25, "HSE06-D3(BJ)": 0.26, "ωB97M-V": 0.35}, {"member": "pyrrole", "note": "OH* + pyrrole → NC₄H₄* + H₂O.", "r²SCAN+rVV10": 1.31, "rev-vdW-DF2": 1.31, "optB88-vdW": 1.24, "HSE06-D3(BJ)": 1.33, "ωB97M-V": 1.38}, {"member": "tBuCOOH [pivalic acid]", "note": "OH* + tBuCOOH → O₂CtBu* + H₂O.", "r²SCAN+rVV10": 0.11, "rev-vdW-DF2": 0.2, "optB88-vdW": 0.03, "HSE06-D3(BJ)": 0.15, "ωB97M-V": 0.09}, {"member": "toluidine [p-toluidine]", "note": "OH* + toluidine → C₇H₈N* + H₂O.", "r²SCAN+rVV10": 0.89, "rev-vdW-DF2": 0.91, "optB88-vdW": 0.73, "HSE06-D3(BJ)": 0.84, "ωB97M-V": 0.89}, {"member": "triazole [1,2,4-triazole]", "note": "OH* + triazole → C₂H₂N₃* + H₂O.", "r²SCAN+rVV10": 0.42, "rev-vdW-DF2": 0.5, "optB88-vdW": 0.38, "HSE06-D3(BJ)": 0.48, "ωB97M-V": 0.42}], "agreement": {"margin": 0.03, "all methods": {"on_each_member's_sign": {"agree": 54, "disagree": 4, "too_close_to_tell": 2}, "on_each_pair's_order": {"agree": 1573, "disagree": 75, "too_close_to_tell": 122}}, "rev-vdW-DF2 against r²SCAN+rVV10": {"on_each_member's_sign": {"agree": 58, "disagree": 1, "too_close_to_tell": 1}, "on_each_pair's_order": {"agree": 1665, "disagree": 5, "too_close_to_tell": 100}, "mean_difference": 0.0343, "mean_absolute_difference_as_percent_of_the_mean_size": 9.5, "mean_absolute_difference_in_changes_between_members_as_percent_of_their_mean_size": 10.7}, "optB88-vdW against r²SCAN+rVV10": {"on_each_member's_sign": {"agree": 55, "disagree": 2, "too_close_to_tell": 3}, "on_each_pair's_order": {"agree": 1645, "disagree": 28, "too_close_to_tell": 97}, "mean_difference": -0.158, "mean_absolute_difference_as_percent_of_the_mean_size": 25.8, "mean_absolute_difference_in_changes_between_members_as_percent_of_their_mean_size": 15.4}, "HSE06-D3(BJ) against r²SCAN+rVV10": {"on_each_member's_sign": {"agree": 58, "disagree": 0, "too_close_to_tell": 2}, "on_each_pair's_order": {"agree": 1643, "disagree": 27, "too_close_to_tell": 100}, "mean_difference": 0.000333, "mean_absolute_difference_as_percent_of_the_mean_size": 8.9, "mean_absolute_difference_in_changes_between_members_as_percent_of_their_mean_size": 11.0}, "ωB97M-V against r²SCAN+rVV10": {"on_each_member's_sign": {"agree": 58, "disagree": 0, "too_close_to_tell": 1}, "on_each_pair's_order": {"agree": 1604, "disagree": 20, "too_close_to_tell": 87}, "mean_difference": 0.0303, "mean_absolute_difference_as_percent_of_the_mean_size": 12.7, "mean_absolute_difference_in_changes_between_members_as_percent_of_their_mean_size": 14.4}}}, {"quantity": "the fastest reaction's barrier from the bound molecule, in eV", "methods_and_checks": ["Plane-wave PAW DFT on slabs in the DFT code. Learned potentials proposed the structures, r²SCAN+rVV10 converged them, and any other method is a single point on those. Energies have no zero-point terms. The fastest of the searched reactions is taken for each member, by transition-state theory at 250 °C and 10 Pa, so its sort can change along the series. No rate can exceed the gas's collisions with a site. A star marks what is bound to the surface, and an amorphous face is one small patch, whose sites may not be typical. A product can fall back until its by-product leaves, or until a further step uses it up, which is assumed to take a second. An H atom that splits off an arriving molecule on a metal is assumed not to return. This method's transition states missed our check against measurements: r²SCAN+rVV10 put 18 of 19, mostly of small molecules on silicon and metals, lower against the gas than experiments do, and was off by 0.38 eV on average (76% of their mean size, or 3.7 decades in a rate at 250 °C), and rev-vdW-DF2 by 0.30 eV (59%). A second check judged r²SCAN+rVV10's mean errors by pass marks that we fixed beforehand. Its measurements are mostly of small molecules, and its desorptions mostly of weakly bound ones, near 200 K. The 55 free-energy barriers to desorption from metals were 22% off, mostly too high, which passes, but is no better than guessing one value for all (rev-vdW-DF2 was 30% off, mostly too low, and misses). Without Au and Ag r²SCAN+rVV10's error is 32%, which would miss. The 31 on bare oxides and graphite were 18% off, which passes (rev-vdW-DF2 was 29% off, and misses). The 20 prefactors of desorption were 1.5 decades off, mostly too high, which only just passes, but is no better than guessing one value for all. The 16 free-energy barriers to a first reaction on metals were 26% off, mostly too low, which misses (rev-vdW-DF2 was 26% off, mostly too low, and misses). The 14 free-energy barriers to a layer's decomposition on metals were 51% off, mostly too high, which misses, and is no better than guessing one value for all (rev-vdW-DF2 was 50% off, and misses). The worst was four times too high, in a perfect layer that left its fragments no free site, and 3 more layers gave no value. The 10 chances that a precursor reacts at a collision were 4.2 decades off, too high in 8, which misses, and is no better than guessing one value for all (rev-vdW-DF2 was 4.0 decades off, too high in 8, and misses). About half of those references are our estimates from the dose that saturates a face, whereas the calculation is for its best site. The 12 chances that H₂ or CH₄ reacts at a collision with a metal were 1.6 decades off, too high in 12, which passes (rev-vdW-DF2 was 1.0 decades off, too high in 10, and passes). The 43 full layers' densities were 27% off, which misses. On metals the outcome was right for 42 of 43 molecules that react on heating, and 18 of 27 that leave whole, which misses. Another 5 of its slowest cases hadn't ended. No rate was checked for a precursor of Mo, Ru or Hf, on a native oxide, or for any precursor on a layer. These are calculated steps on ideal slabs, and no forecast of whether or where a film grows, even where the methods agree. A rule that we built on such steps called 22 of 50 published cases of selective deposition rightly (44%), where always saying “no selectivity” gets 25."], "members": [{"member": "APTES [(3-aminopropyl)triethoxysilane]", "note": "O–H* + APTES → O–Si(OEt)₂(C₃H₈N)* + EtOH.", "r²SCAN+rVV10": 1.2, "rev-vdW-DF2": 1.13, "optB88-vdW": 1.18, "HSE06-D3(BJ)": 1.33, "ωB97M-V": 1.24}, {"member": "AcOH [acetic acid]", "note": "OH* + AcOH → OAc* + H₂O. The search for poses also met a reacted state (AcOH → C₂H₄O₂(CH₃)*, with what it took from the face in brackets) at about -1.0 eV in r²SCAN+rVV10, below the bound molecule and every product on the surface that is given. No path to it is given, so the molecule may be held more firmly than these values and rates suggest.", "r²SCAN+rVV10": 0.83, "rev-vdW-DF2": 0.84, "optB88-vdW": 0.92, "HSE06-D3(BJ)": 0.91, "ωB97M-V": 0.94}, {"member": "BuCCH [1-hexyne]", "note": "O–H* + BuCCH → O–(BuCCH·H)*.", "r²SCAN+rVV10": 2.03, "rev-vdW-DF2": 1.9, "optB88-vdW": 1.93, "HSE06-D3(BJ)": 2.19, "ωB97M-V": 2.28}, {"member": "BuCHCH₂ [1-hexene]", "note": "O–H* + BuCHCH₂ → O–(BuCHCH₂·H)*.", "r²SCAN+rVV10": 1.85, "rev-vdW-DF2": 1.76, "optB88-vdW": 1.75, "HSE06-D3(BJ)": 2.0, "ωB97M-V": 2.03}, {"member": "BuCN [pentanenitrile]", "note": "O–H* + BuCN → O–(BuCN·H)*.", "r²SCAN+rVV10": 2.13, "rev-vdW-DF2": 2.0, "optB88-vdW": 2.05, "HSE06-D3(BJ)": 2.3, "ωB97M-V": 2.35}, {"member": "BuNH₂ [butylamine]", "note": "OH* + BuNH₂ → C₄H₁₀N* + H₂O.", "r²SCAN+rVV10": 1.54, "rev-vdW-DF2": 1.52, "optB88-vdW": 1.56, "HSE06-D3(BJ)": 1.61, "ωB97M-V": 1.57}, {"member": "BuPO₃H₂ [butylphosphonic acid]", "note": "OH* + BuPO₃H₂ → O₂P(OH)Bu* + H₂O.", "r²SCAN+rVV10": 0.79, "rev-vdW-DF2": 0.8, "optB88-vdW": 0.85, "HSE06-D3(BJ)": 0.85, "ωB97M-V": 0.78}, {"member": "BuSH [butanethiol]", "note": "OH* + BuSH → SBu* + H₂O. Another reaction is quicker, but mostly turns back (BuSH → SBu* + H*, by S–H scission, opening one of the face's Si–O bonds).", "r²SCAN+rVV10": 1.68, "rev-vdW-DF2": 1.66, "optB88-vdW": 1.78, "HSE06-D3(BJ)": 1.77, "ωB97M-V": 1.82}, {"member": "CF₃COOH [trifluoroacetic acid]", "note": "OH* + CF₃COOH → O₂CCF₃* + H₂O.", "r²SCAN+rVV10": 1.01, "rev-vdW-DF2": 1.04, "optB88-vdW": 1.03, "HSE06-D3(BJ)": 1.09, "ωB97M-V": 0.97}, {"member": "CF₃C₂H₄SH [3,3,3-trifluoropropanethiol]", "note": "OH* + CF₃C₂H₄SH → C₃H₄F₃S* + H₂O. Another reaction is quicker, but mostly turns back (CF₃C₂H₄SH → C₃H₄F₃S* + H*, by S–H scission, opening one of the face's Si–O bonds).", "r²SCAN+rVV10": 1.67, "rev-vdW-DF2": 1.6, "optB88-vdW": 1.76, "HSE06-D3(BJ)": 1.68, "ωB97M-V": 1.82}, {"member": "EtI [iodoethane]", "note": "O–H* + EtI → O–C₂H₅* + HI.", "r²SCAN+rVV10": 2.09, "rev-vdW-DF2": 2.01, "optB88-vdW": 2.06, "HSE06-D3(BJ)": 2.35}, {"member": "EtOH [ethanol]", "note": "OH* + EtOH → OEt* + H₂O. Another reaction is quicker, but mostly turns back (EtOH → OEt* + H*, by O–H scission, opening one of the face's Si–O bonds).", "r²SCAN+rVV10": 1.24, "rev-vdW-DF2": 1.22, "optB88-vdW": 1.27, "HSE06-D3(BJ)": 1.33, "ωB97M-V": 1.32}, {"member": "EtSH [ethanethiol]", "note": "OH* + EtSH → SEt* + H₂O. Another reaction is quicker, but mostly turns back (EtSH → SEt* + H*, by S–H scission, opening one of the face's Si–O bonds).", "r²SCAN+rVV10": 1.64, "rev-vdW-DF2": 1.6, "optB88-vdW": 1.73, "HSE06-D3(BJ)": 1.7, "ωB97M-V": 1.79}, {"member": "FC₆H₄NH₂ [4-fluoroaniline]", "note": "FC₆H₄NH₂ → C₆H₅FN* + H*, by N–H scission, opening one of the face's Si–O bonds.", "r²SCAN+rVV10": 1.49, "rev-vdW-DF2": 1.53, "optB88-vdW": 1.59, "HSE06-D3(BJ)": 1.45, "ωB97M-V": 1.5}, {"member": "HBpin [pinacolborane]", "note": "O–H* + HBpin → O–B(pin)* + H₂.", "r²SCAN+rVV10": 1.68, "rev-vdW-DF2": 1.68, "optB88-vdW": 1.8, "HSE06-D3(BJ)": 1.74, "ωB97M-V": 1.87}, {"member": "HCOOH [formic acid]", "note": "OH* + HCOOH → O₂CH* + H₂O. One of its bonds parts where no saddle was located, so its saddle is that of another stage.", "r²SCAN+rVV10": 0.93, "rev-vdW-DF2": 0.97, "optB88-vdW": 1.03, "HSE06-D3(BJ)": 1.03, "ωB97M-V": 1.04}, {"member": "Hacac [acetylacetone (enol)]", "note": "OH* + Hacac → acac* + H₂O. Its top is the highest structure on the lowest way through all that DFT's search calculated, and may be no true saddle.", "r²SCAN+rVV10": 1.14, "rev-vdW-DF2": 1.24, "optB88-vdW": 1.19, "HSE06-D3(BJ)": 1.22, "ωB97M-V": 1.07}, {"member": "HexSH [hexanethiol]", "note": "OH* + HexSH → C₆H₁₃S* + H₂O.", "r²SCAN+rVV10": 1.69, "rev-vdW-DF2": 1.63, "optB88-vdW": 1.79, "HSE06-D3(BJ)": 1.75, "ωB97M-V": 1.86}, {"member": "Hhfac [hexafluoroacetylacetone (enol)]", "note": "OH* + Hhfac → hfac* + H₂O.", "r²SCAN+rVV10": 1.11, "rev-vdW-DF2": 1.18, "optB88-vdW": 1.17, "HSE06-D3(BJ)": 1.2, "ωB97M-V": 1.05}, {"member": "Hthd [2,2,6,6-tetramethyl-3,5-heptanedione (enol)]", "note": "OH* + Hthd → thd* + H₂O. Its saddle is that of one stage of the reaction, and wasn't joined to the reactants and the product, so a higher one may lie on the way. Another reaction is quicker, but mostly turns back (Hthd → thd* + H*, by O–H scission, opening one of the face's Si–O bonds).", "r²SCAN+rVV10": 1.85, "rev-vdW-DF2": 1.93, "optB88-vdW": 1.96, "HSE06-D3(BJ)": 2.02, "ωB97M-V": 1.79}, {"member": "IMe [1,3-dimethylimidazol-2-ylidene]", "note": "O–H* + IMe → O* and (IMe·H)*.", "r²SCAN+rVV10": 0.0, "rev-vdW-DF2": -0.01, "optB88-vdW": -0.01, "HSE06-D3(BJ)": 0.01, "ωB97M-V": 0.04}, {"member": "MeSH [methanethiol]", "note": "OH* + MeSH → SMe* + H₂O. Another reaction is quicker, but mostly turns back (MeSH → SMe* + H*, by S–H scission, opening one of the face's Si–O bonds).", "r²SCAN+rVV10": 1.6, "rev-vdW-DF2": 1.57, "optB88-vdW": 1.66, "HSE06-D3(BJ)": 1.66, "ωB97M-V": 1.75}, {"member": "MeSO₃H [methanesulfonic acid]", "note": "OH* + MeSO₃H → O₃SMe* + H₂O. Another proposed path, which might be lower, came to nothing in DFT. A stretch of its way has no located saddle, and a higher one may lie there. One of its bonds parts where no saddle was located, so its saddle is that of another stage.", "r²SCAN+rVV10": 0.91, "rev-vdW-DF2": 0.96, "optB88-vdW": 0.99, "HSE06-D3(BJ)": 1.03, "ωB97M-V": 0.91}, {"member": "OctPO₃H₂ [octylphosphonic acid]", "note": "OH* + OctPO₃H₂ → C₈H₁₈O₃P* + H₂O. In r²SCAN+rVV10 its products lie 0.23 eV above that top, which can matter more to its rate. Its cell is the wider one.", "r²SCAN+rVV10": 0.76, "rev-vdW-DF2": 0.79, "optB88-vdW": 0.84, "HSE06-D3(BJ)": 0.86, "ωB97M-V": 0.75}, {"member": "OctSH [1-octanethiol]", "note": "OH* + OctSH → C₈H₁₇S* + H₂O. Another reaction is quicker, but mostly turns back (OctSH → C₈H₁₇S* + H*, by S–H scission, opening one of the face's Si–O bonds). Its cell is the wider one.", "r²SCAN+rVV10": 1.57, "rev-vdW-DF2": 1.52, "optB88-vdW": 1.54, "HSE06-D3(BJ)": 1.6, "ωB97M-V": 1.67}, {"member": "PhCOOH [benzoic acid]", "note": "OH* + PhCOOH → C₇H₅O₂* + H₂O.", "r²SCAN+rVV10": 1.03, "rev-vdW-DF2": 1.03, "optB88-vdW": 1.08, "HSE06-D3(BJ)": 1.11, "ωB97M-V": 1.02}, {"member": "PhPO₃H₂ [phenylphosphonic acid]", "note": "OH* + PhPO₃H₂ → C₆H₆O₃P* + H₂O.", "r²SCAN+rVV10": 0.95, "rev-vdW-DF2": 0.96, "optB88-vdW": 1.1, "HSE06-D3(BJ)": 1.07, "ωB97M-V": 0.98}, {"member": "PhSH [benzenethiol]", "note": "OH* + PhSH → SPh* + H₂O.", "r²SCAN+rVV10": 1.81, "rev-vdW-DF2": 1.75, "optB88-vdW": 1.92, "HSE06-D3(BJ)": 1.9, "ωB97M-V": 1.97}, {"member": "Si(nBu)(OH)₃ [butyltrihydroxysilane]", "note": "Si(nBu)(OH)₃ → C₄H₁₁O₃Si* + H*, by O–H scission, opening one of the face's Si–O bonds.", "r²SCAN+rVV10": 0.86, "rev-vdW-DF2": 0.99, "optB88-vdW": 1.02, "HSE06-D3(BJ)": 0.88, "ωB97M-V": 0.96}, {"member": "Si(nPr)(OMe)₃ [trimethoxy(propyl)silane]", "note": "O–H* + Si(nPr)(OMe)₃ → O–Si(nPr)(OMe)₂* + MeOH. One of its bonds parts where no saddle was located, so its saddle is that of another stage.", "r²SCAN+rVV10": 1.19, "rev-vdW-DF2": 1.17, "optB88-vdW": 1.21, "HSE06-D3(BJ)": 1.28, "ωB97M-V": 1.19}, {"member": "Si(nPr)Cl₃ [trichloro(propyl)silane]", "note": "O–H* + Si(nPr)Cl₃ → O–Si(nPr)Cl₂* + HCl.", "r²SCAN+rVV10": 1.07, "rev-vdW-DF2": 1.08, "optB88-vdW": 1.16, "HSE06-D3(BJ)": 1.13, "ωB97M-V": 1.09}, {"member": "SiH₃(nBu) [butylsilane]", "note": "O–H* + SiH₃(nBu) → O–SiH₂(nBu)* + H₂.", "r²SCAN+rVV10": 1.58, "rev-vdW-DF2": 1.58, "optB88-vdW": 1.64, "HSE06-D3(BJ)": 1.65, "ωB97M-V": 1.73}, {"member": "SiMe(NMe₂)₃ [tris(dimethylamino)(methyl)silane]", "note": "O–H* + SiMe(NMe₂)₃ → O–SiMe(NMe₂)₂* + HNMe₂.", "r²SCAN+rVV10": 0.6, "rev-vdW-DF2": 0.57, "optB88-vdW": 0.53, "HSE06-D3(BJ)": 0.65, "ωB97M-V": 0.54}, {"member": "SiMe₂(C₂H₄CF₃)(NMe₂) [(dimethylamino)dimethyl(3,3,3-trifluoropropyl)silane]", "note": "O–H* + SiMe₂(C₂H₄CF₃)(NMe₂) → O–SiMe₂(C₂H₄CF₃)* + HNMe₂.", "r²SCAN+rVV10": 0.51, "rev-vdW-DF2": 0.5, "optB88-vdW": 0.44, "HSE06-D3(BJ)": 0.56, "ωB97M-V": 0.45}, {"member": "SiMe₂(NMe₂)₂ [bis(dimethylamino)dimethylsilane]", "note": "O–H* + SiMe₂(NMe₂)₂ → O–SiMe₂(NMe₂)* + HNMe₂.", "r²SCAN+rVV10": 0.56, "rev-vdW-DF2": 0.56, "optB88-vdW": 0.52, "HSE06-D3(BJ)": 0.6, "ωB97M-V": 0.48}, {"member": "SiMe₂(nBu)(NMe₂) [butyl(dimethylamino)dimethylsilane]", "note": "O–H* + SiMe₂(nBu)(NMe₂) → O–SiMe₂(nBu)* + HNMe₂.", "r²SCAN+rVV10": 0.58, "rev-vdW-DF2": 0.57, "optB88-vdW": 0.52, "HSE06-D3(BJ)": 0.61, "ωB97M-V": 0.5}, {"member": "SiMe₂(nOct)(NMe₂) [(dimethylamino)dimethyl(octyl)silane]", "note": "O–H* + SiMe₂(nOct)(NMe₂) → O–SiMe₂(nOct)* + HNMe₂. Its cell is the wider one.", "r²SCAN+rVV10": 0.64, "rev-vdW-DF2": 0.61, "optB88-vdW": 0.59, "HSE06-D3(BJ)": 0.7, "ωB97M-V": 0.57}, {"member": "SiMe₂(tBu)(NMe₂) [(tert-butyl)(dimethylamino)dimethylsilane]", "note": "O–H* + SiMe₂(tBu)(NMe₂) → O–SiMe₂(tBu)* + HNMe₂.", "r²SCAN+rVV10": 0.58, "rev-vdW-DF2": 0.59, "optB88-vdW": 0.54, "HSE06-D3(BJ)": 0.65, "ωB97M-V": 0.5}, {"member": "SiMe₂Cl₂ [dichlorodimethylsilane]", "note": "O–H* + SiMe₂Cl₂ → O–SiMe₂Cl* + HCl.", "r²SCAN+rVV10": 1.12, "rev-vdW-DF2": 1.1, "optB88-vdW": 1.14, "HSE06-D3(BJ)": 1.16, "ωB97M-V": 1.12}, {"member": "SiMe₃(NEt₂) [(diethylamino)trimethylsilane]", "note": "O–H* + SiMe₃(NEt₂) → O–SiMe₃* + HNEt₂.", "r²SCAN+rVV10": 0.5, "rev-vdW-DF2": 0.46, "optB88-vdW": 0.41, "HSE06-D3(BJ)": 0.51, "ωB97M-V": 0.43}, {"member": "SiMe₃(NHSiMe₃) [hexamethyldisilazane]", "note": "O–H* + SiMe₃(NHSiMe₃) → O–SiMe₃* + SiMe₃(NH₂).", "r²SCAN+rVV10": 0.82, "rev-vdW-DF2": 0.75, "optB88-vdW": 0.74, "HSE06-D3(BJ)": 0.84, "ωB97M-V": 0.78}, {"member": "SiMe₃(NMe₂) [(dimethylamino)trimethylsilane]", "note": "O–H* + SiMe₃(NMe₂) → O–SiMe₃* + HNMe₂.", "r²SCAN+rVV10": 0.56, "rev-vdW-DF2": 0.52, "optB88-vdW": 0.49, "HSE06-D3(BJ)": 0.58, "ωB97M-V": 0.5}, {"member": "SiMe₃(OMe) [methoxytrimethylsilane]", "note": "O–H* + SiMe₃(OMe) → O–SiMe₃* + MeOH.", "r²SCAN+rVV10": 1.42, "rev-vdW-DF2": 1.36, "optB88-vdW": 1.41, "HSE06-D3(BJ)": 1.47, "ωB97M-V": 1.42}, {"member": "SiMe₃Cl [chlorotrimethylsilane]", "note": "O–H* + SiMe₃Cl → O–SiMe₃* + HCl.", "r²SCAN+rVV10": 1.38, "rev-vdW-DF2": 1.33, "optB88-vdW": 1.37, "HSE06-D3(BJ)": 1.43, "ωB97M-V": 1.41}, {"member": "SiPh(OMe)₃ [trimethoxy(phenyl)silane]", "note": "O–H* + SiPh(OMe)₃ → O–SiPh(OMe)₂* + MeOH.", "r²SCAN+rVV10": 1.29, "rev-vdW-DF2": 1.28, "optB88-vdW": 1.38, "HSE06-D3(BJ)": 1.46, "ωB97M-V": 1.38}, {"member": "acetone", "note": "O–H* + acetone → O–(acetone·H)*.", "r²SCAN+rVV10": 1.82, "rev-vdW-DF2": 1.75, "optB88-vdW": 1.81, "HSE06-D3(BJ)": 1.94, "ωB97M-V": 1.96}, {"member": "aniline", "note": "aniline → NHPh* + H*, by N–H scission, opening one of the face's Si–O bonds.", "r²SCAN+rVV10": 1.51, "rev-vdW-DF2": 1.56, "optB88-vdW": 1.6, "HSE06-D3(BJ)": 1.48, "ωB97M-V": 1.52}, {"member": "benzaldehyde", "note": "O–H* + benzaldehyde → O–(benzaldehyde·H)*. The search for poses also met a reacted state (benzaldehyde → C₇H₆O(CH₃)*, with what it took from the face in brackets) at about -1.9 eV in r²SCAN+rVV10, below the bound molecule and every product on the surface that is given. No path to it is given, so the molecule may be held more firmly than these values and rates suggest.", "r²SCAN+rVV10": 1.57, "rev-vdW-DF2": 1.45, "optB88-vdW": 1.47, "HSE06-D3(BJ)": 1.65, "ωB97M-V": 1.74}, {"member": "benzotriazole", "note": "OH* + benzotriazole → C₆H₄N₃* + H₂O.", "r²SCAN+rVV10": 1.37, "rev-vdW-DF2": 1.4, "optB88-vdW": 1.46, "HSE06-D3(BJ)": 1.5, "ωB97M-V": 1.5}, {"member": "butanal", "note": "O–H* + butanal → O–(butanal·H)*.", "r²SCAN+rVV10": 1.69, "rev-vdW-DF2": 1.59, "optB88-vdW": 1.61, "HSE06-D3(BJ)": 1.81, "ωB97M-V": 1.83}, {"member": "ethanedithiol [1,2-ethanedithiol]", "note": "OH* + ethanedithiol → C₂H₅S₂* + H₂O. Another proposed path, which might be lower, came to nothing in DFT. Another reaction is quicker, but mostly turns back (ethanedithiol → C₂H₅S₂* + H*, by S–H scission, opening one of the face's Si–O bonds).", "r²SCAN+rVV10": 1.75, "rev-vdW-DF2": 1.71, "optB88-vdW": 1.84, "HSE06-D3(BJ)": 1.83, "ωB97M-V": 1.9}, {"member": "hexyne [3-hexyne]", "note": "O–H* + hexyne → O–(hexyne·H)*.", "r²SCAN+rVV10": 2.01, "rev-vdW-DF2": 1.9, "optB88-vdW": 1.9, "HSE06-D3(BJ)": 2.17, "ωB97M-V": 2.19}, {"member": "iPrOH [isopropanol]", "note": "OH* + iPrOH → OiPr* + H₂O.", "r²SCAN+rVV10": 1.34, "rev-vdW-DF2": 1.33, "optB88-vdW": 1.35, "HSE06-D3(BJ)": 1.42, "ωB97M-V": 1.4}, {"member": "imidazole", "note": "OH* + imidazole → N₂C₃H₃* + H₂O.", "r²SCAN+rVV10": 2.4, "rev-vdW-DF2": 2.35, "optB88-vdW": 2.45, "HSE06-D3(BJ)": 2.47, "ωB97M-V": 2.44}, {"member": "nPrCOOH [butanoic acid]", "note": "OH* + nPrCOOH → C₄H₇O₂* + H₂O.", "r²SCAN+rVV10": 0.82, "rev-vdW-DF2": 0.83, "optB88-vdW": 0.87, "HSE06-D3(BJ)": 0.87, "ωB97M-V": 0.9}, {"member": "phenol", "note": "phenol → OPh* + H*, by O–H scission, opening one of the face's Si–O bonds.", "r²SCAN+rVV10": 1.17, "rev-vdW-DF2": 1.22, "optB88-vdW": 1.27, "HSE06-D3(BJ)": 1.19, "ωB97M-V": 1.24}, {"member": "pyrrole", "note": "OH* + pyrrole → NC₄H₄* + H₂O.", "r²SCAN+rVV10": 2.01, "rev-vdW-DF2": 1.95, "optB88-vdW": 2.05, "HSE06-D3(BJ)": 2.08, "ωB97M-V": 2.09}, {"member": "tBuCOOH [pivalic acid]", "note": "OH* + tBuCOOH → O₂CtBu* + H₂O.", "r²SCAN+rVV10": 1.01, "rev-vdW-DF2": 1.02, "optB88-vdW": 1.08, "HSE06-D3(BJ)": 1.07, "ωB97M-V": 1.01}, {"member": "toluidine [p-toluidine]", "note": "OH* + toluidine → C₇H₈N* + H₂O.", "r²SCAN+rVV10": 1.92, "rev-vdW-DF2": 1.91, "optB88-vdW": 2.0, "HSE06-D3(BJ)": 1.99, "ωB97M-V": 1.99}, {"member": "triazole [1,2,4-triazole]", "note": "OH* + triazole → C₂H₂N₃* + H₂O.", "r²SCAN+rVV10": 1.41, "rev-vdW-DF2": 1.45, "optB88-vdW": 1.49, "HSE06-D3(BJ)": 1.52, "ωB97M-V": 1.41}], "agreement": {"margin": 0.03, "all methods": {"on_each_member's_sign": {"agree": 59, "disagree": 0, "too_close_to_tell": 1}, "on_each_pair's_order": {"agree": 1591, "disagree": 53, "too_close_to_tell": 126}}, "rev-vdW-DF2 against r²SCAN+rVV10": {"on_each_member's_sign": {"agree": 59, "disagree": 0, "too_close_to_tell": 1}, "on_each_pair's_order": {"agree": 1663, "disagree": 8, "too_close_to_tell": 99}, "mean_difference": -0.0172, "mean_absolute_difference_as_percent_of_the_mean_size": 3.4, "mean_absolute_difference_in_changes_between_members_as_percent_of_their_mean_size": 10.4}, "optB88-vdW against r²SCAN+rVV10": {"on_each_member's_sign": {"agree": 59, "disagree": 0, "too_close_to_tell": 1}, "on_each_pair's_order": {"agree": 1654, "disagree": 16, "too_close_to_tell": 100}, "mean_difference": 0.0267, "mean_absolute_difference_as_percent_of_the_mean_size": 5.3, "mean_absolute_difference_in_changes_between_members_as_percent_of_their_mean_size": 14.2}, "HSE06-D3(BJ) against r²SCAN+rVV10": {"on_each_member's_sign": {"agree": 59, "disagree": 0, "too_close_to_tell": 1}, "on_each_pair's_order": {"agree": 1674, "disagree": 5, "too_close_to_tell": 91}, "mean_difference": 0.0772, "mean_absolute_difference_as_percent_of_the_mean_size": 6.2, "mean_absolute_difference_in_changes_between_members_as_percent_of_their_mean_size": 9.6}, "ωB97M-V against r²SCAN+rVV10": {"on_each_member's_sign": {"agree": 58, "disagree": 0, "too_close_to_tell": 1}, "on_each_pair's_order": {"agree": 1607, "disagree": 11, "too_close_to_tell": 93}, "mean_difference": 0.0536, "mean_absolute_difference_as_percent_of_the_mean_size": 6.5, "mean_absolute_difference_in_changes_between_members_as_percent_of_their_mean_size": 17.8}}}, {"quantity": "the fastest reaction's effective free-energy barrier G at 250 °C and 10 Pa, in eV, such that its rate for a site is (kT/h) exp(−G/kT)", "methods_and_checks": ["Plane-wave PAW DFT on slabs in the DFT code. Learned potentials proposed the structures, r²SCAN+rVV10 converged them, and any other method is a single point on those. Energies have no zero-point terms. The fastest of the searched reactions is taken for each member, by transition-state theory at 250 °C and 10 Pa, so its sort can change along the series. No rate can exceed the gas's collisions with a site. A star marks what is bound to the surface, and an amorphous face is one small patch, whose sites may not be typical. A product can fall back until its by-product leaves, or until a further step uses it up, which is assumed to take a second. An H atom that splits off an arriving molecule on a metal is assumed not to return. This method's transition states missed our check against measurements: r²SCAN+rVV10 put 18 of 19, mostly of small molecules on silicon and metals, lower against the gas than experiments do, and was off by 0.38 eV on average (76% of their mean size, or 3.7 decades in a rate at 250 °C), and rev-vdW-DF2 by 0.30 eV (59%). A second check judged r²SCAN+rVV10's mean errors by pass marks that we fixed beforehand. Its measurements are mostly of small molecules, and its desorptions mostly of weakly bound ones, near 200 K. The 55 free-energy barriers to desorption from metals were 22% off, mostly too high, which passes, but is no better than guessing one value for all (rev-vdW-DF2 was 30% off, mostly too low, and misses). Without Au and Ag r²SCAN+rVV10's error is 32%, which would miss. The 31 on bare oxides and graphite were 18% off, which passes (rev-vdW-DF2 was 29% off, and misses). The 20 prefactors of desorption were 1.5 decades off, mostly too high, which only just passes, but is no better than guessing one value for all. The 16 free-energy barriers to a first reaction on metals were 26% off, mostly too low, which misses (rev-vdW-DF2 was 26% off, mostly too low, and misses). The 14 free-energy barriers to a layer's decomposition on metals were 51% off, mostly too high, which misses, and is no better than guessing one value for all (rev-vdW-DF2 was 50% off, and misses). The worst was four times too high, in a perfect layer that left its fragments no free site, and 3 more layers gave no value. The 10 chances that a precursor reacts at a collision were 4.2 decades off, too high in 8, which misses, and is no better than guessing one value for all (rev-vdW-DF2 was 4.0 decades off, too high in 8, and misses). About half of those references are our estimates from the dose that saturates a face, whereas the calculation is for its best site. The 12 chances that H₂ or CH₄ reacts at a collision with a metal were 1.6 decades off, too high in 12, which passes (rev-vdW-DF2 was 1.0 decades off, too high in 10, and passes). The 43 full layers' densities were 27% off, which misses. On metals the outcome was right for 42 of 43 molecules that react on heating, and 18 of 27 that leave whole, which misses. Another 5 of its slowest cases hadn't ended. No rate was checked for a precursor of Mo, Ru or Hf, on a native oxide, or for any precursor on a layer. These are calculated steps on ideal slabs, and no forecast of whether or where a film grows, even where the methods agree. A rule that we built on such steps called 22 of 50 published cases of selective deposition rightly (44%), where always saying “no selectivity” gets 25."], "members": [{"member": "APTES [(3-aminopropyl)triethoxysilane]", "note": "O–H* + APTES → O–Si(OEt)₂(C₃H₈N)* + EtOH. In r²SCAN+rVV10 that rate is 10^-4.0 s⁻¹.", "r²SCAN+rVV10": 1.77, "rev-vdW-DF2": 1.85, "optB88-vdW": 1.53, "HSE06-D3(BJ)": 1.79, "ωB97M-V": 1.76}, {"member": "AcOH [acetic acid]", "note": "OH* + AcOH → OAc* + H₂O. In r²SCAN+rVV10 that rate is 10^-0.9 s⁻¹. The search for poses also met a reacted state (AcOH → C₂H₄O₂(CH₃)*, with what it took from the face in brackets) at about -1.0 eV in r²SCAN+rVV10, below the bound molecule and every product on the surface that is given. No path to it is given, so the molecule may be held more firmly than these values and rates suggest.", "r²SCAN+rVV10": 1.45, "rev-vdW-DF2": 1.52, "optB88-vdW": 1.43, "HSE06-D3(BJ)": 1.52, "ωB97M-V": 1.57}, {"member": "BuCCH [1-hexyne]", "note": "O–H* + BuCCH → O–(BuCCH·H)*. In r²SCAN+rVV10 that rate is 10^-12.8 s⁻¹.", "r²SCAN+rVV10": 2.68, "rev-vdW-DF2": 2.6, "optB88-vdW": 2.37, "HSE06-D3(BJ)": 2.75, "ωB97M-V": 2.88}, {"member": "BuCHCH₂ [1-hexene]", "note": "O–H* + BuCHCH₂ → O–(BuCHCH₂·H)*. In r²SCAN+rVV10 that rate is 10^-12.5 s⁻¹.", "r²SCAN+rVV10": 2.65, "rev-vdW-DF2": 2.6, "optB88-vdW": 2.37, "HSE06-D3(BJ)": 2.71, "ωB97M-V": 2.8}, {"member": "BuCN [pentanenitrile]", "note": "O–H* + BuCN → O–(BuCN·H)*. In r²SCAN+rVV10 that rate is 10^-12.9 s⁻¹.", "r²SCAN+rVV10": 2.7, "rev-vdW-DF2": 2.6, "optB88-vdW": 2.4, "HSE06-D3(BJ)": 2.76, "ωB97M-V": 2.87}, {"member": "BuNH₂ [butylamine]", "note": "OH* + BuNH₂ → C₄H₁₀N* + H₂O. In r²SCAN+rVV10 that rate is 10^-6.0 s⁻¹.", "r²SCAN+rVV10": 1.97, "rev-vdW-DF2": 1.97, "optB88-vdW": 1.8, "HSE06-D3(BJ)": 1.97, "ωB97M-V": 2.02}, {"member": "BuPO₃H₂ [butylphosphonic acid]", "note": "OH* + BuPO₃H₂ → O₂P(OH)Bu* + H₂O. In r²SCAN+rVV10 that rate is 10^0.5 s⁻¹.", "r²SCAN+rVV10": 1.3, "rev-vdW-DF2": 1.42, "optB88-vdW": 1.24, "HSE06-D3(BJ)": 1.31, "ωB97M-V": 1.3}, {"member": "BuSH [butanethiol]", "note": "OH* + BuSH → SBu* + H₂O. Another reaction is quicker, but mostly turns back (BuSH → SBu* + H*, by S–H scission, opening one of the face's Si–O bonds). In r²SCAN+rVV10 that rate is 10^-10.6 s⁻¹.", "r²SCAN+rVV10": 2.45, "rev-vdW-DF2": 2.44, "optB88-vdW": 2.34, "HSE06-D3(BJ)": 2.42, "ωB97M-V": 2.58}, {"member": "CF₃COOH [trifluoroacetic acid]", "note": "OH* + CF₃COOH → O₂CCF₃* + H₂O. In r²SCAN+rVV10 that rate is 10^-3.8 s⁻¹.", "r²SCAN+rVV10": 1.74, "rev-vdW-DF2": 1.84, "optB88-vdW": 1.71, "HSE06-D3(BJ)": 1.85, "ωB97M-V": 1.74}, {"member": "CF₃C₂H₄SH [3,3,3-trifluoropropanethiol]", "note": "OH* + CF₃C₂H₄SH → C₃H₄F₃S* + H₂O. Another reaction is quicker, but mostly turns back (CF₃C₂H₄SH → C₃H₄F₃S* + H*, by S–H scission, opening one of the face's Si–O bonds). In r²SCAN+rVV10 that rate is 10^-10.9 s⁻¹.", "r²SCAN+rVV10": 2.48, "rev-vdW-DF2": 2.49, "optB88-vdW": 2.4, "HSE06-D3(BJ)": 2.49, "ωB97M-V": 2.62}, {"member": "EtI [iodoethane]", "note": "O–H* + EtI → O–C₂H₅* + HI. In r²SCAN+rVV10 that rate is 10^-14.5 s⁻¹.", "r²SCAN+rVV10": 2.86, "rev-vdW-DF2": 2.79, "optB88-vdW": 2.65, "HSE06-D3(BJ)": 2.96}, {"member": "EtOH [ethanol]", "note": "OH* + EtOH → OEt* + H₂O. Another reaction is quicker, but mostly turns back (EtOH → OEt* + H*, by O–H scission, opening one of the face's Si–O bonds). In r²SCAN+rVV10 that rate is 10^-5.2 s⁻¹.", "r²SCAN+rVV10": 1.89, "rev-vdW-DF2": 1.91, "optB88-vdW": 1.83, "HSE06-D3(BJ)": 1.97, "ωB97M-V": 1.97}, {"member": "EtSH [ethanethiol]", "note": "OH* + EtSH → SEt* + H₂O. Another reaction is quicker, but mostly turns back (EtSH → SEt* + H*, by S–H scission, opening one of the face's Si–O bonds). In r²SCAN+rVV10 that rate is 10^-10.5 s⁻¹.", "r²SCAN+rVV10": 2.45, "rev-vdW-DF2": 2.42, "optB88-vdW": 2.38, "HSE06-D3(BJ)": 2.42, "ωB97M-V": 2.59}, {"member": "FC₆H₄NH₂ [4-fluoroaniline]", "note": "FC₆H₄NH₂ → C₆H₅FN* + H*, by N–H scission, opening one of the face's Si–O bonds. No value is given, since a reaction is crossed far faster than any lasts, so that the rate would rest on what happens next."}, {"member": "HBpin [pinacolborane]", "note": "O–H* + HBpin → O–B(pin)* + H₂. In r²SCAN+rVV10 that rate is 10^-9.2 s⁻¹.", "r²SCAN+rVV10": 2.31, "rev-vdW-DF2": 2.36, "optB88-vdW": 2.23, "HSE06-D3(BJ)": 2.31, "ωB97M-V": 2.43}, {"member": "HCOOH [formic acid]", "note": "OH* + HCOOH → O₂CH* + H₂O. One of its bonds parts where no saddle was located, so its saddle is that of another stage. In r²SCAN+rVV10 that rate is 10^-2.3 s⁻¹.", "r²SCAN+rVV10": 1.59, "rev-vdW-DF2": 1.69, "optB88-vdW": 1.63, "HSE06-D3(BJ)": 1.71, "ωB97M-V": 1.72}, {"member": "Hacac [acetylacetone (enol)]", "note": "OH* + Hacac → acac* + H₂O. Its top is the highest structure on the lowest way through all that DFT's search calculated, and may be no true saddle. In r²SCAN+rVV10 that rate is 10^-5.7 s⁻¹.", "r²SCAN+rVV10": 1.94, "rev-vdW-DF2": 2.1, "optB88-vdW": 1.83, "HSE06-D3(BJ)": 1.98, "ωB97M-V": 1.84}, {"member": "HexSH [hexanethiol]", "note": "OH* + HexSH → C₆H₁₃S* + H₂O. In r²SCAN+rVV10 that rate is 10^-10.1 s⁻¹.", "r²SCAN+rVV10": 2.4, "rev-vdW-DF2": 2.39, "optB88-vdW": 2.25, "HSE06-D3(BJ)": 2.34, "ωB97M-V": 2.51}, {"member": "Hhfac [hexafluoroacetylacetone (enol)]", "note": "OH* + Hhfac → hfac* + H₂O. In r²SCAN+rVV10 that rate is 10^-5.0 s⁻¹.", "r²SCAN+rVV10": 1.87, "rev-vdW-DF2": 2.07, "optB88-vdW": 1.76, "HSE06-D3(BJ)": 2.04, "ωB97M-V": 1.79}, {"member": "Hthd [2,2,6,6-tetramethyl-3,5-heptanedione (enol)]", "note": "OH* + Hthd → thd* + H₂O. Its saddle is that of one stage of the reaction, and wasn't joined to the reactants and the product, so a higher one may lie on the way. Another reaction is quicker, but mostly turns back (Hthd → thd* + H*, by O–H scission, opening one of the face's Si–O bonds). In r²SCAN+rVV10 that rate is 10^-11.6 s⁻¹.", "r²SCAN+rVV10": 2.56, "rev-vdW-DF2": 2.71, "optB88-vdW": 2.39, "HSE06-D3(BJ)": 2.65, "ωB97M-V": 2.43}, {"member": "IMe [1,3-dimethylimidazol-2-ylidene]", "note": "O–H* + IMe → O* and (IMe·H)*. No value is given, since a reaction is crossed far faster than any lasts, so that the rate would rest on what happens next."}, {"member": "IiPr [1,3-diisopropylimidazol-2-ylidene]", "note": "O–H* + IiPr → O* and (IiPr·H)*. A path with no barrier was found. No value is given, since a reaction is crossed far faster than any lasts, so that the rate would rest on what happens next."}, {"member": "MeSH [methanethiol]", "note": "OH* + MeSH → SMe* + H₂O. Another reaction is quicker, but mostly turns back (MeSH → SMe* + H*, by S–H scission, opening one of the face's Si–O bonds). In r²SCAN+rVV10 that rate is 10^-10.5 s⁻¹.", "r²SCAN+rVV10": 2.44, "rev-vdW-DF2": 2.42, "optB88-vdW": 2.4, "HSE06-D3(BJ)": 2.43, "ωB97M-V": 2.6}, {"member": "MeSO₃H [methanesulfonic acid]", "note": "OH* + MeSO₃H → O₃SMe* + H₂O. Another proposed path, which might be lower, came to nothing in DFT. A stretch of its way has no located saddle, and a higher one may lie there. One of its bonds parts where no saddle was located, so its saddle is that of another stage. In r²SCAN+rVV10 that rate is 10^-1.6 s⁻¹.", "r²SCAN+rVV10": 1.52, "rev-vdW-DF2": 1.63, "optB88-vdW": 1.47, "HSE06-D3(BJ)": 1.55, "ωB97M-V": 1.49}, {"member": "OctPO₃H₂ [octylphosphonic acid]", "note": "OH* + OctPO₃H₂ → C₈H₁₈O₃P* + H₂O. In r²SCAN+rVV10 its products lie 0.23 eV above that top, which can matter more to its rate. In r²SCAN+rVV10 that rate is 10^1.0 s⁻¹. Its cell is the wider one.", "r²SCAN+rVV10": 1.25, "rev-vdW-DF2": 1.39, "optB88-vdW": 1.09, "HSE06-D3(BJ)": 1.22, "ωB97M-V": 1.21}, {"member": "OctSH [1-octanethiol]", "note": "OH* + OctSH → C₈H₁₇S* + H₂O. Another reaction is quicker, but mostly turns back (OctSH → C₈H₁₇S* + H*, by S–H scission, opening one of the face's Si–O bonds). In r²SCAN+rVV10 that rate is 10^-10.4 s⁻¹. Its cell is the wider one.", "r²SCAN+rVV10": 2.43, "rev-vdW-DF2": 2.43, "optB88-vdW": 2.15, "HSE06-D3(BJ)": 2.34, "ωB97M-V": 2.5}, {"member": "PhCOOH [benzoic acid]", "note": "OH* + PhCOOH → C₇H₅O₂* + H₂O. In r²SCAN+rVV10 that rate is 10^-3.5 s⁻¹.", "r²SCAN+rVV10": 1.72, "rev-vdW-DF2": 1.81, "optB88-vdW": 1.62, "HSE06-D3(BJ)": 1.76, "ωB97M-V": 1.69}, {"member": "PhPO₃H₂ [phenylphosphonic acid]", "note": "OH* + PhPO₃H₂ → C₆H₆O₃P* + H₂O. In r²SCAN+rVV10 that rate is 10^1.0 s⁻¹.", "r²SCAN+rVV10": 1.25, "rev-vdW-DF2": 1.37, "optB88-vdW": 1.23, "HSE06-D3(BJ)": 1.25, "ωB97M-V": 1.25}, {"member": "PhSH [benzenethiol]", "note": "OH* + PhSH → SPh* + H₂O. In r²SCAN+rVV10 that rate is 10^-11.2 s⁻¹.", "r²SCAN+rVV10": 2.52, "rev-vdW-DF2": 2.48, "optB88-vdW": 2.41, "HSE06-D3(BJ)": 2.44, "ωB97M-V": 2.6}, {"member": "Si(nBu)(OH)₃ [butyltrihydroxysilane]", "note": "Si(nBu)(OH)₃ → C₄H₁₁O₃Si* + H*, by O–H scission, opening one of the face's Si–O bonds. No value is given, since a reaction is crossed far faster than any lasts, so that the rate would rest on what happens next."}, {"member": "Si(nPr)(OMe)₃ [trimethoxy(propyl)silane]", "note": "O–H* + Si(nPr)(OMe)₃ → O–Si(nPr)(OMe)₂* + MeOH. One of its bonds parts where no saddle was located, so its saddle is that of another stage. In r²SCAN+rVV10 that rate is 10^-7.3 s⁻¹.", "r²SCAN+rVV10": 2.11, "rev-vdW-DF2": 2.17, "optB88-vdW": 1.87, "HSE06-D3(BJ)": 2.09, "ωB97M-V": 2.06}, {"member": "Si(nPr)Cl₃ [trichloro(propyl)silane]", "note": "O–H* + Si(nPr)Cl₃ → O–Si(nPr)Cl₂* + HCl. In r²SCAN+rVV10 that rate is 10^-7.2 s⁻¹.", "r²SCAN+rVV10": 2.1, "rev-vdW-DF2": 2.13, "optB88-vdW": 1.94, "HSE06-D3(BJ)": 2.01, "ωB97M-V": 2.06}, {"member": "SiH₃(nBu) [butylsilane]", "note": "O–H* + SiH₃(nBu) → O–SiH₂(nBu)* + H₂. In r²SCAN+rVV10 that rate is 10^-10.7 s⁻¹.", "r²SCAN+rVV10": 2.47, "rev-vdW-DF2": 2.5, "optB88-vdW": 2.3, "HSE06-D3(BJ)": 2.41, "ωB97M-V": 2.53}, {"member": "SiMe(NMe₂)₃ [tris(dimethylamino)(methyl)silane]", "note": "O–H* + SiMe(NMe₂)₃ → O–SiMe(NMe₂)₂* + HNMe₂. In r²SCAN+rVV10 that rate is 10^-2.4 s⁻¹.", "r²SCAN+rVV10": 1.6, "rev-vdW-DF2": 1.63, "optB88-vdW": 1.35, "HSE06-D3(BJ)": 1.6, "ωB97M-V": 1.54}, {"member": "SiMe₂(C₂H₄CF₃)(NMe₂) [(dimethylamino)dimethyl(3,3,3-trifluoropropyl)silane]", "note": "O–H* + SiMe₂(C₂H₄CF₃)(NMe₂) → O–SiMe₂(C₂H₄CF₃)* + HNMe₂. In r²SCAN+rVV10 that rate is 10^-0.6 s⁻¹.", "r²SCAN+rVV10": 1.42, "rev-vdW-DF2": 1.46, "optB88-vdW": 1.12, "HSE06-D3(BJ)": 1.45, "ωB97M-V": 1.38}, {"member": "SiMe₂(NMe₂)₂ [bis(dimethylamino)dimethylsilane]", "note": "O–H* + SiMe₂(NMe₂)₂ → O–SiMe₂(NMe₂)* + HNMe₂. In r²SCAN+rVV10 that rate is 10^-1.2 s⁻¹.", "r²SCAN+rVV10": 1.47, "rev-vdW-DF2": 1.52, "optB88-vdW": 1.25, "HSE06-D3(BJ)": 1.48, "ωB97M-V": 1.41}, {"member": "SiMe₂(nBu)(NMe₂) [butyl(dimethylamino)dimethylsilane]", "note": "O–H* + SiMe₂(nBu)(NMe₂) → O–SiMe₂(nBu)* + HNMe₂. In r²SCAN+rVV10 that rate is 10^-0.7 s⁻¹.", "r²SCAN+rVV10": 1.42, "rev-vdW-DF2": 1.44, "optB88-vdW": 1.09, "HSE06-D3(BJ)": 1.36, "ωB97M-V": 1.33}, {"member": "SiMe₂(nOct)(NMe₂) [(dimethylamino)dimethyl(octyl)silane]", "note": "O–H* + SiMe₂(nOct)(NMe₂) → O–SiMe₂(nOct)* + HNMe₂. In r²SCAN+rVV10 that rate is 10^-2.2 s⁻¹. Its cell is the wider one.", "r²SCAN+rVV10": 1.58, "rev-vdW-DF2": 1.66, "optB88-vdW": 1.23, "HSE06-D3(BJ)": 1.55, "ωB97M-V": 1.46}, {"member": "SiMe₂(tBu)(NMe₂) [(tert-butyl)(dimethylamino)dimethylsilane]", "note": "O–H* + SiMe₂(tBu)(NMe₂) → O–SiMe₂(tBu)* + HNMe₂. In r²SCAN+rVV10 that rate is 10^-2.4 s⁻¹.", "r²SCAN+rVV10": 1.6, "rev-vdW-DF2": 1.65, "optB88-vdW": 1.36, "HSE06-D3(BJ)": 1.62, "ωB97M-V": 1.53}, {"member": "SiMe₂Cl₂ [dichlorodimethylsilane]", "note": "O–H* + SiMe₂Cl₂ → O–SiMe₂Cl* + HCl. In r²SCAN+rVV10 that rate is 10^-6.5 s⁻¹.", "r²SCAN+rVV10": 2.03, "rev-vdW-DF2": 2.05, "optB88-vdW": 1.88, "HSE06-D3(BJ)": 1.95, "ωB97M-V": 1.99}, {"member": "SiMe₃(NEt₂) [(diethylamino)trimethylsilane]", "note": "O–H* + SiMe₃(NEt₂) → O–SiMe₃* + HNEt₂. In r²SCAN+rVV10 that rate is 10^-0.9 s⁻¹.", "r²SCAN+rVV10": 1.45, "rev-vdW-DF2": 1.48, "optB88-vdW": 1.19, "HSE06-D3(BJ)": 1.42, "ωB97M-V": 1.37}, {"member": "SiMe₃(NHSiMe₃) [hexamethyldisilazane]", "note": "O–H* + SiMe₃(NHSiMe₃) → O–SiMe₃* + SiMe₃(NH₂). In r²SCAN+rVV10 that rate is 10^-2.8 s⁻¹.", "r²SCAN+rVV10": 1.64, "rev-vdW-DF2": 1.6, "optB88-vdW": 1.29, "HSE06-D3(BJ)": 1.5, "ωB97M-V": 1.57}, {"member": "SiMe₃(NMe₂) [(dimethylamino)trimethylsilane]", "note": "O–H* + SiMe₃(NMe₂) → O–SiMe₃* + HNMe₂. In r²SCAN+rVV10 that rate is 10^-0.7 s⁻¹.", "r²SCAN+rVV10": 1.43, "rev-vdW-DF2": 1.44, "optB88-vdW": 1.22, "HSE06-D3(BJ)": 1.41, "ωB97M-V": 1.39}, {"member": "SiMe₃(OMe) [methoxytrimethylsilane]", "note": "O–H* + SiMe₃(OMe) → O–SiMe₃* + MeOH. In r²SCAN+rVV10 that rate is 10^-8.2 s⁻¹.", "r²SCAN+rVV10": 2.2, "rev-vdW-DF2": 2.18, "optB88-vdW": 1.99, "HSE06-D3(BJ)": 2.17, "ωB97M-V": 2.18}, {"member": "SiMe₃Cl [chlorotrimethylsilane]", "note": "O–H* + SiMe₃Cl → O–SiMe₃* + HCl. In r²SCAN+rVV10 that rate is 10^-8.4 s⁻¹.", "r²SCAN+rVV10": 2.23, "rev-vdW-DF2": 2.21, "optB88-vdW": 2.04, "HSE06-D3(BJ)": 2.16, "ωB97M-V": 2.22}, {"member": "SiPh(OMe)₃ [trimethoxy(phenyl)silane]", "note": "O–H* + SiPh(OMe)₃ → O–SiPh(OMe)₂* + MeOH. In r²SCAN+rVV10 that rate is 10^-6.1 s⁻¹.", "r²SCAN+rVV10": 1.99, "rev-vdW-DF2": 2.06, "optB88-vdW": 1.78, "HSE06-D3(BJ)": 1.99, "ωB97M-V": 1.98}, {"member": "acetone", "note": "O–H* + acetone → O–(acetone·H)*. In r²SCAN+rVV10 that rate is 10^-11.2 s⁻¹. By r²SCAN+rVV10 at 250 °C its product mostly falls back, so its rate rests on the assumed further step, and would be higher if that is quicker.", "r²SCAN+rVV10": 2.51, "rev-vdW-DF2": 2.62, "optB88-vdW": 2.52, "HSE06-D3(BJ)": 2.55, "ωB97M-V": 2.58}, {"member": "aniline", "note": "aniline → NHPh* + H*, by N–H scission, opening one of the face's Si–O bonds. No value is given, since a reaction is crossed far faster than any lasts, so that the rate would rest on what happens next."}, {"member": "benzaldehyde", "note": "O–H* + benzaldehyde → O–(benzaldehyde·H)*. In r²SCAN+rVV10 that rate is 10^-10.0 s⁻¹. By r²SCAN+rVV10 at 250 °C its product mostly falls back, so its rate rests on the assumed further step, and would be higher if that is quicker. The search for poses also met a reacted state (benzaldehyde → C₇H₆O(CH₃)*, with what it took from the face in brackets) at about -1.9 eV in r²SCAN+rVV10, below the bound molecule and every product on the surface that is given. No path to it is given, so the molecule may be held more firmly than these values and rates suggest.", "r²SCAN+rVV10": 2.39, "rev-vdW-DF2": 2.48, "optB88-vdW": 2.33, "HSE06-D3(BJ)": 2.33, "ωB97M-V": 2.43}, {"member": "benzotriazole", "note": "OH* + benzotriazole → C₆H₄N₃* + H₂O. In r²SCAN+rVV10 that rate is 10^-6.4 s⁻¹.", "r²SCAN+rVV10": 2.01, "rev-vdW-DF2": 2.08, "optB88-vdW": 1.99, "HSE06-D3(BJ)": 2.06, "ωB97M-V": 2.14}, {"member": "butanal", "note": "O–H* + butanal → O–(butanal·H)*. In r²SCAN+rVV10 that rate is 10^-10.1 s⁻¹.", "r²SCAN+rVV10": 2.4, "rev-vdW-DF2": 2.35, "optB88-vdW": 2.17, "HSE06-D3(BJ)": 2.46, "ωB97M-V": 2.52}, {"member": "ethanedithiol [1,2-ethanedithiol]", "note": "OH* + ethanedithiol → C₂H₅S₂* + H₂O. Another proposed path, which might be lower, came to nothing in DFT. Another reaction is quicker, but mostly turns back (ethanedithiol → C₂H₅S₂* + H*, by S–H scission, opening one of the face's Si–O bonds). In r²SCAN+rVV10 that rate is 10^-9.8 s⁻¹.", "r²SCAN+rVV10": 2.37, "rev-vdW-DF2": 2.35, "optB88-vdW": 2.28, "HSE06-D3(BJ)": 2.31, "ωB97M-V": 2.51}, {"member": "hexyne [3-hexyne]", "note": "O–H* + hexyne → O–(hexyne·H)*. In r²SCAN+rVV10 that rate is 10^-12.6 s⁻¹.", "r²SCAN+rVV10": 2.67, "rev-vdW-DF2": 2.59, "optB88-vdW": 2.37, "HSE06-D3(BJ)": 2.73, "ωB97M-V": 2.81}, {"member": "iPrOH [isopropanol]", "note": "OH* + iPrOH → OiPr* + H₂O. In r²SCAN+rVV10 that rate is 10^-6.1 s⁻¹.", "r²SCAN+rVV10": 1.99, "rev-vdW-DF2": 2.03, "optB88-vdW": 1.89, "HSE06-D3(BJ)": 2.07, "ωB97M-V": 2.04}, {"member": "imidazole", "note": "OH* + imidazole → N₂C₃H₃* + H₂O. In r²SCAN+rVV10 that rate is 10^-12.8 s⁻¹.", "r²SCAN+rVV10": 2.69, "rev-vdW-DF2": 2.69, "optB88-vdW": 2.62, "HSE06-D3(BJ)": 2.71, "ωB97M-V": 2.75}, {"member": "nPrCOOH [butanoic acid]", "note": "OH* + nPrCOOH → C₄H₇O₂* + H₂O. In r²SCAN+rVV10 that rate is 10^-0.3 s⁻¹.", "r²SCAN+rVV10": 1.38, "rev-vdW-DF2": 1.45, "optB88-vdW": 1.27, "HSE06-D3(BJ)": 1.4, "ωB97M-V": 1.45}, {"member": "phenol", "note": "phenol → OPh* + H*, by O–H scission, opening one of the face's Si–O bonds. No value is given, since a reaction is crossed far faster than any lasts, so that the rate would rest on what happens next."}, {"member": "pyrrole", "note": "OH* + pyrrole → NC₄H₄* + H₂O. In r²SCAN+rVV10 that rate is 10^-12.6 s⁻¹.", "r²SCAN+rVV10": 2.66, "rev-vdW-DF2": 2.65, "optB88-vdW": 2.58, "HSE06-D3(BJ)": 2.67, "ωB97M-V": 2.72}, {"member": "tBuCOOH [pivalic acid]", "note": "OH* + tBuCOOH → O₂CtBu* + H₂O. In r²SCAN+rVV10 that rate is 10^-3.2 s⁻¹.", "r²SCAN+rVV10": 1.68, "rev-vdW-DF2": 1.78, "optB88-vdW": 1.61, "HSE06-D3(BJ)": 1.73, "ωB97M-V": 1.67}, {"member": "toluidine [p-toluidine]", "note": "OH* + toluidine → C₇H₈N* + H₂O. In r²SCAN+rVV10 that rate is 10^-10.7 s⁻¹.", "r²SCAN+rVV10": 2.47, "rev-vdW-DF2": 2.48, "optB88-vdW": 2.31, "HSE06-D3(BJ)": 2.42, "ωB97M-V": 2.47}, {"member": "triazole [1,2,4-triazole]", "note": "OH* + triazole → C₂H₂N₃* + H₂O. In r²SCAN+rVV10 that rate is 10^-5.9 s⁻¹.", "r²SCAN+rVV10": 1.96, "rev-vdW-DF2": 2.04, "optB88-vdW": 1.92, "HSE06-D3(BJ)": 2.02, "ωB97M-V": 1.96}], "agreement": {"margin": 0.05, "all methods": {"on_each_member's_sign": {"agree": 55, "disagree": 0}, "on_each_pair's_order": {"agree": 1212, "disagree": 75, "too_close_to_tell": 198}}, "rev-vdW-DF2 against r²SCAN+rVV10": {"on_each_member's_sign": {"agree": 55, "disagree": 0}, "on_each_pair's_order": {"agree": 1318, "disagree": 8, "too_close_to_tell": 159}, "mean_difference": 0.0356, "mean_absolute_difference_as_percent_of_the_mean_size": 2.9, "mean_absolute_difference_in_changes_between_members_as_percent_of_their_mean_size": 14.0}, "optB88-vdW against r²SCAN+rVV10": {"on_each_member's_sign": {"agree": 55, "disagree": 0}, "on_each_pair's_order": {"agree": 1260, "disagree": 23, "too_close_to_tell": 202}, "mean_difference": -0.153, "mean_absolute_difference_as_percent_of_the_mean_size": 7.6, "mean_absolute_difference_in_changes_between_members_as_percent_of_their_mean_size": 21.5}, "HSE06-D3(BJ) against r²SCAN+rVV10": {"on_each_member's_sign": {"agree": 55, "disagree": 0}, "on_each_pair's_order": {"agree": 1316, "disagree": 5, "too_close_to_tell": 164}, "mean_difference": 0.00836, "mean_absolute_difference_as_percent_of_the_mean_size": 2.4, "mean_absolute_difference_in_changes_between_members_as_percent_of_their_mean_size": 13.0}, "ωB97M-V against r²SCAN+rVV10": {"on_each_member's_sign": {"agree": 54, "disagree": 0}, "on_each_pair's_order": {"agree": 1251, "disagree": 14, "too_close_to_tell": 166}, "mean_difference": 0.0289, "mean_absolute_difference_as_percent_of_the_mean_size": 3.7, "mean_absolute_difference_in_changes_between_members_as_percent_of_their_mean_size": 18.8}}}]}